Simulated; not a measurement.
{"series": "N atoms in place of O in amorphous In–Ga–Zn oxide (In:Ga:Zn = 4:2:3)", "what_changes": "the site, named by the metals about the O that was taken out", "about": "These values are gathered from the members' own records, and the series may have further members that aren't given here. A pair of members is compared in the methods that have both. The methods disagree on it if two put it in opposite orders, each by more than any stated margin, and it's otherwise too close to tell if one is within that margin. Signs are counted likewise. A percentage is null where the mean size is within the margin. Agreement between methods doesn't show that they're right.", "quantities": [{"quantity": "the level (+1/−1) from the conduction edge, in eV", "methods_and_checks": ["Plane-wave PAW DFT in our DFT code, in periodic amorphous cells of about 72 metal atoms that a learned potential quenched and r²SCAN relaxed. r²SCAN found the structures, and the hybrids are single points there. DD-PBE0 has 1/ε∞ of exact exchange, and HISS is a double range-separated hybrid. Each site is an O that was chosen at random, apart from its cell's others. \"HSE06, relaxed\" is no single point, but has each structure converged again in HSE06. At each charge DFT relaxed starting structures about the site. Where a first round of those gave a form of the wanted sort, with an even number of electrons, a learned potential proposed more. The lowest form of that sort was taken, which needn't be the lowest in the cell. Where hops were searched, it then settled, step by step, into any lower minimum that it reaches with its charge kept, either over less than 0.2 eV or, if that minimum is no hop away, by a way no higher than its lowest hop. The film wasn't annealed about it. At −1 it's the ion N³⁻ at the chosen O's site, or within 2.5 Å of it. At 0 that N has one hole, and at +1 it's bonded to a neighbouring O, wherever the two then lie. A lone N with two holes, or one that is bonded to several O, wasn't searched. A single hole counts as trapped if two atoms have at least 0.45 of its spin in r²SCAN, by Hirshfeld's moments. r²SCAN tends to spread a hole, and to distort the film too little about it. It may find none where a hybrid would, and the hybrids' single points may bind one too weakly. That, or a missed form, would make the correlation energy U too low. A formation energy has the Fermi level at the same method's conduction edge, counts N from ½N₂ and O from ½O₂ at rest, and has Kumagai and Oba's correction for a charge's images. A level (q/q′) is the Fermi level at which those charges' lowest forms tie. Unless they say otherwise, levels are counted from the same method's conduction edge in the perfect cell, with its atoms at rest, so a positive one is in the band. The valence edge is that cell's highest filled level, and a level under it means that the holes would rather be in the band. Two charges' forms may lie at different places, and what is calculated from both then includes the energy of that move. A site that has no such form, as one that traps nothing, has no value. At 30 sites of ten such defects in three compositions, r²SCAN's search was repeated with up to twice the starts and other random shakes. Of their 55 forms, 51 kept their energy within 0.05 eV. The other four differed by 0.3 to 0.5 eV (20 to 35% of r²SCAN's mean gap), two each way, so a search can miss a lower form. In cells four times as large, relaxed again in r²SCAN at the lower cutoff and with no new search, 55 formation energies moved by 0.13 eV, and 39 levels by 0.12 (root mean squares; both about 9% of that gap). Those of charged added O, of two holes and of two trapped electrons moved by up to 0.5. At the same structures, 16 r²SCAN levels differed in VASP by 0.04 eV, and 47 formation energies by 0.08 (root mean squares; 3 and 6% of that gap). From each method's conduction edge, 27 two-electron levels of added O, and of N, F or Cl in an O's place, lay on average 0.60 eV higher in r²SCAN than in the RPA with G₀W₀'s edge, and 0.42 higher in HSE06 (20 and 14% of G₀W₀'s gap). DD-PBE0's and HISS's differed from the RPA's by 2 and 4% of it (root mean squares). No energy or level of this defect in an amorphous film was compared with a measurement, so those and their trends with composition are unchecked. In crystals, the enthalpies of making Zn₃N₂, GaN and InN from their metals' oxides and N₂, with O₂ given off, were compared with measured ones, at 298 K and with r²SCAN's harmonic modes. HSE06's were 8% too low (0.39 eV for each N; a root mean square), which misses our bar of 0.2 eV, DD-PBE0's 8%, r²SCAN's 6% and HISS's 3%. HSE06's changes between metals were off by 22% of the measured changes, within our bar of 50%. In crystalline ZnO, the (0/−1) level's depth under the conduction edge was compared with a measured optical threshold. HSE06's was 45% too shallow (0.95 eV), which misses our bar of 0.3 eV, r²SCAN's 72%, DD-PBE0's 30% and HISS's 27%, though a threshold can overstate a level's depth. There HSE06 puts most of the neutral form's hole on N, as is observed. The level's change between oxides is unchecked. HSE06's gap of amorphous InGaZnO₄ is 21% under measured ones, and DD-PBE0's and HISS's are 8 to 9% over."], "members": [{"member": "cell 1, site 120 (InGaZn)", "r²SCAN": -0.68, "HSE06": -0.9, "DD-PBE0": -1.27, "HISS": -1.36, "HSE06, relaxed": -0.92}, {"member": "cell 1, site 121 (In2Ga2)", "r²SCAN": -0.54, "HSE06": -0.72, "DD-PBE0": -1.1, "HISS": -1.19, "HSE06, relaxed": -0.74}, {"member": "cell 2, site 107 (InGaZn2)", "r²SCAN": -0.99, "HSE06": -1.11, "DD-PBE0": -1.48, "HISS": -1.48, "HSE06, relaxed": -1.14}, {"member": "cell 2, site 113 (In3)", "r²SCAN": -0.45, "HSE06": -0.63, "DD-PBE0": -0.99, "HISS": -1.0, "HSE06, relaxed": -0.65}, {"member": "cell 3, site 123 (InGaZn)", "note": "Its defect led to a lower form of the cell.", "r²SCAN": -0.57, "HSE06": -0.71, "DD-PBE0": -1.07, "HISS": -1.02, "HSE06, relaxed": -0.72}, {"member": "cell 3, site 76 (In2Zn)", "r²SCAN": -0.33, "HSE06": -0.54, "DD-PBE0": -0.92, "HISS": -1.0, "HSE06, relaxed": -0.57}, {"member": "cell 4, site 127 (In3Zn)", "r²SCAN": -0.58, "HSE06": -0.75, "DD-PBE0": -1.12, "HISS": -1.17, "HSE06, relaxed": -0.78}, {"member": "cell 4, site 80 (In3Zn)", "r²SCAN": -0.64, "HSE06": -0.8, "DD-PBE0": -1.17, "HISS": -1.18, "HSE06, relaxed": -0.82}, {"member": "cell 5, site 72 (In3)", "r²SCAN": -0.33, "HSE06": -0.46, "DD-PBE0": -0.82, "HISS": -0.77, "HSE06, relaxed": -0.49}, {"member": "cell 5, site 96 (In2Ga)", "r²SCAN": -0.6, "HSE06": -0.76, "DD-PBE0": -1.13, "HISS": -1.14, "HSE06, relaxed": -0.79}, {"member": "cell 6, site 152 (InGaZn2)", "r²SCAN": -0.7, "HSE06": -0.9, "DD-PBE0": -1.28, "HISS": -1.34, "HSE06, relaxed": -0.94}, {"member": "cell 6, site 86 (InGaZn)", "r²SCAN": -0.37, "HSE06": -0.51, "DD-PBE0": -0.86, "HISS": -0.76}], "agreement": {"margin": 0.05, "all methods": {"on_each_member's_sign": {"agree": 12, "disagree": 0}, "on_each_pair's_order": {"agree": 49, "disagree": 0, "too_close_to_tell": 17}}, "HSE06 against r²SCAN": {"on_each_member's_sign": {"agree": 12, "disagree": 0}, "on_each_pair's_order": {"agree": 53, "disagree": 0, "too_close_to_tell": 13}, "mean_difference": -0.168, "mean_absolute_difference_as_percent_of_the_mean_size": 29.6, "mean_absolute_difference_in_changes_between_members_as_percent_of_their_mean_size": 18.1}, "DD-PBE0 against r²SCAN": {"on_each_member's_sign": {"agree": 12, "disagree": 0}, "on_each_pair's_order": {"agree": 53, "disagree": 0, "too_close_to_tell": 13}, "mean_difference": -0.536, "mean_absolute_difference_as_percent_of_the_mean_size": 94.8, "mean_absolute_difference_in_changes_between_members_as_percent_of_their_mean_size": 21.4}, "HISS against r²SCAN": {"on_each_member's_sign": {"agree": 12, "disagree": 0}, "on_each_pair's_order": {"agree": 49, "disagree": 0, "too_close_to_tell": 17}, "mean_difference": -0.552, "mean_absolute_difference_as_percent_of_the_mean_size": 97.8, "mean_absolute_difference_in_changes_between_members_as_percent_of_their_mean_size": 54.5}, "HSE06, relaxed against r²SCAN": {"on_each_member's_sign": {"agree": 11, "disagree": 0}, "on_each_pair's_order": {"agree": 44, "disagree": 0, "too_close_to_tell": 11}, "mean_difference": -0.195, "mean_absolute_difference_as_percent_of_the_mean_size": 33.5, "mean_absolute_difference_in_changes_between_members_as_percent_of_their_mean_size": 19.3}}}, {"quantity": "the level (+1/0) from the conduction edge, in eV", "methods_and_checks": ["Plane-wave PAW DFT in our DFT code, in periodic amorphous cells of about 72 metal atoms that a learned potential quenched and r²SCAN relaxed. r²SCAN found the structures, and the hybrids are single points there. DD-PBE0 has 1/ε∞ of exact exchange, and HISS is a double range-separated hybrid. Each site is an O that was chosen at random, apart from its cell's others. \"HSE06, relaxed\" is no single point, but has each structure converged again in HSE06. At each charge DFT relaxed starting structures about the site. Where a first round of those gave a form of the wanted sort, with an even number of electrons, a learned potential proposed more. The lowest form of that sort was taken, which needn't be the lowest in the cell. Where hops were searched, it then settled, step by step, into any lower minimum that it reaches with its charge kept, either over less than 0.2 eV or, if that minimum is no hop away, by a way no higher than its lowest hop. The film wasn't annealed about it. At −1 it's the ion N³⁻ at the chosen O's site, or within 2.5 Å of it. At 0 that N has one hole, and at +1 it's bonded to a neighbouring O, wherever the two then lie. A lone N with two holes, or one that is bonded to several O, wasn't searched. A single hole counts as trapped if two atoms have at least 0.45 of its spin in r²SCAN, by Hirshfeld's moments. r²SCAN tends to spread a hole, and to distort the film too little about it. It may find none where a hybrid would, and the hybrids' single points may bind one too weakly. That, or a missed form, would make the correlation energy U too low. A formation energy has the Fermi level at the same method's conduction edge, counts N from ½N₂ and O from ½O₂ at rest, and has Kumagai and Oba's correction for a charge's images. A level (q/q′) is the Fermi level at which those charges' lowest forms tie. Unless they say otherwise, levels are counted from the same method's conduction edge in the perfect cell, with its atoms at rest, so a positive one is in the band. The valence edge is that cell's highest filled level, and a level under it means that the holes would rather be in the band. Two charges' forms may lie at different places, and what is calculated from both then includes the energy of that move. A site that has no such form, as one that traps nothing, has no value. At 30 sites of ten such defects in three compositions, r²SCAN's search was repeated with up to twice the starts and other random shakes. Of their 55 forms, 51 kept their energy within 0.05 eV. The other four differed by 0.3 to 0.5 eV (20 to 35% of r²SCAN's mean gap), two each way, so a search can miss a lower form. In cells four times as large, relaxed again in r²SCAN at the lower cutoff and with no new search, 55 formation energies moved by 0.13 eV, and 39 levels by 0.12 (root mean squares; both about 9% of that gap). Those of charged added O, of two holes and of two trapped electrons moved by up to 0.5. At the same structures, 16 r²SCAN levels differed in VASP by 0.04 eV, and 47 formation energies by 0.08 (root mean squares; 3 and 6% of that gap). From each method's conduction edge, 27 two-electron levels of added O, and of N, F or Cl in an O's place, lay on average 0.60 eV higher in r²SCAN than in the RPA with G₀W₀'s edge, and 0.42 higher in HSE06 (20 and 14% of G₀W₀'s gap). DD-PBE0's and HISS's differed from the RPA's by 2 and 4% of it (root mean squares). No energy or level of this defect in an amorphous film was compared with a measurement, so those and their trends with composition are unchecked. In crystals, the enthalpies of making Zn₃N₂, GaN and InN from their metals' oxides and N₂, with O₂ given off, were compared with measured ones, at 298 K and with r²SCAN's harmonic modes. HSE06's were 8% too low (0.39 eV for each N; a root mean square), which misses our bar of 0.2 eV, DD-PBE0's 8%, r²SCAN's 6% and HISS's 3%. HSE06's changes between metals were off by 22% of the measured changes, within our bar of 50%. In crystalline ZnO, the (0/−1) level's depth under the conduction edge was compared with a measured optical threshold. HSE06's was 45% too shallow (0.95 eV), which misses our bar of 0.3 eV, r²SCAN's 72%, DD-PBE0's 30% and HISS's 27%, though a threshold can overstate a level's depth. There HSE06 puts most of the neutral form's hole on N, as is observed. The level's change between oxides is unchecked. HSE06's gap of amorphous InGaZnO₄ is 21% under measured ones, and DD-PBE0's and HISS's are 8 to 9% over."], "members": [{"member": "cell 1, site 120 (InGaZn)", "r²SCAN": -0.55, "HSE06": -0.73, "DD-PBE0": -1.13, "HISS": -1.45, "HSE06, relaxed": -0.78}, {"member": "cell 1, site 121 (In2Ga2)", "r²SCAN": -0.48, "HSE06": -0.53, "DD-PBE0": -0.91, "HISS": -1.09, "HSE06, relaxed": -0.54}, {"member": "cell 2, site 107 (InGaZn2)", "r²SCAN": -0.94, "HSE06": -0.8, "DD-PBE0": -1.16, "HISS": -1.2, "HSE06, relaxed": -0.83}, {"member": "cell 2, site 113 (In3)", "r²SCAN": -0.95, "HSE06": -1.11, "DD-PBE0": -1.51, "HISS": -1.75, "HSE06, relaxed": -1.11}, {"member": "cell 3, site 123 (InGaZn)", "note": "Its defect led to a lower form of the cell.", "r²SCAN": -0.76, "HSE06": -0.79, "DD-PBE0": -1.18, "HISS": -1.35, "HSE06, relaxed": -0.76}, {"member": "cell 3, site 76 (In2Zn)", "r²SCAN": -0.3, "HSE06": -0.42, "DD-PBE0": -0.83, "HISS": -1.07, "HSE06, relaxed": -0.45}, {"member": "cell 4, site 127 (In3Zn)", "r²SCAN": -0.84, "HSE06": -0.83, "DD-PBE0": -1.22, "HISS": -1.37, "HSE06, relaxed": -0.85}, {"member": "cell 4, site 80 (In3Zn)", "r²SCAN": -0.65, "HSE06": -0.62, "DD-PBE0": -1.0, "HISS": -1.07, "HSE06, relaxed": -0.65}, {"member": "cell 5, site 72 (In3)", "r²SCAN": -0.62, "HSE06": -0.61, "DD-PBE0": -0.99, "HISS": -1.04, "HSE06, relaxed": -0.62}, {"member": "cell 5, site 96 (In2Ga)", "r²SCAN": -1.0, "HSE06": -1.15, "DD-PBE0": -1.54, "HISS": -1.78, "HSE06, relaxed": -1.17}, {"member": "cell 6, site 152 (InGaZn2)", "r²SCAN": -0.91, "HSE06": -0.81, "DD-PBE0": -1.18, "HISS": -1.25, "HSE06, relaxed": -0.84}, {"member": "cell 6, site 86 (InGaZn)", "r²SCAN": -0.59, "HSE06": -0.66, "DD-PBE0": -1.04, "HISS": -1.15}], "agreement": {"margin": 0.05, "all methods": {"on_each_member's_sign": {"agree": 12, "disagree": 0}, "on_each_pair's_order": {"agree": 41, "disagree": 11, "too_close_to_tell": 14}}, "HSE06 against r²SCAN": {"on_each_member's_sign": {"agree": 12, "disagree": 0}, "on_each_pair's_order": {"agree": 51, "disagree": 2, "too_close_to_tell": 13}, "mean_difference": -0.0392, "mean_absolute_difference_as_percent_of_the_mean_size": 12.2, "mean_absolute_difference_in_changes_between_members_as_percent_of_their_mean_size": 47.2}, "DD-PBE0 against r²SCAN": {"on_each_member's_sign": {"agree": 12, "disagree": 0}, "on_each_pair's_order": {"agree": 48, "disagree": 3, "too_close_to_tell": 15}, "mean_difference": -0.425, "mean_absolute_difference_as_percent_of_the_mean_size": 59.4, "mean_absolute_difference_in_changes_between_members_as_percent_of_their_mean_size": 52.4}, "HISS against r²SCAN": {"on_each_member's_sign": {"agree": 12, "disagree": 0}, "on_each_pair's_order": {"agree": 41, "disagree": 11, "too_close_to_tell": 14}, "mean_difference": -0.582, "mean_absolute_difference_as_percent_of_the_mean_size": 81.3, "mean_absolute_difference_in_changes_between_members_as_percent_of_their_mean_size": 92.3}, "HSE06, relaxed against r²SCAN": {"on_each_member's_sign": {"agree": 11, "disagree": 0}, "on_each_pair's_order": {"agree": 44, "disagree": 2, "too_close_to_tell": 9}, "mean_difference": -0.0545, "mean_absolute_difference_as_percent_of_the_mean_size": 12.0, "mean_absolute_difference_in_changes_between_members_as_percent_of_their_mean_size": 47.8}}}, {"quantity": "the level (0/−1) from the conduction edge, in eV", "methods_and_checks": ["Plane-wave PAW DFT in our DFT code, in periodic amorphous cells of about 72 metal atoms that a learned potential quenched and r²SCAN relaxed. r²SCAN found the structures, and the hybrids are single points there. DD-PBE0 has 1/ε∞ of exact exchange, and HISS is a double range-separated hybrid. Each site is an O that was chosen at random, apart from its cell's others. \"HSE06, relaxed\" is no single point, but has each structure converged again in HSE06. At each charge DFT relaxed starting structures about the site. Where a first round of those gave a form of the wanted sort, with an even number of electrons, a learned potential proposed more. The lowest form of that sort was taken, which needn't be the lowest in the cell. Where hops were searched, it then settled, step by step, into any lower minimum that it reaches with its charge kept, either over less than 0.2 eV or, if that minimum is no hop away, by a way no higher than its lowest hop. The film wasn't annealed about it. At −1 it's the ion N³⁻ at the chosen O's site, or within 2.5 Å of it. At 0 that N has one hole, and at +1 it's bonded to a neighbouring O, wherever the two then lie. A lone N with two holes, or one that is bonded to several O, wasn't searched. A single hole counts as trapped if two atoms have at least 0.45 of its spin in r²SCAN, by Hirshfeld's moments. r²SCAN tends to spread a hole, and to distort the film too little about it. It may find none where a hybrid would, and the hybrids' single points may bind one too weakly. That, or a missed form, would make the correlation energy U too low. A formation energy has the Fermi level at the same method's conduction edge, counts N from ½N₂ and O from ½O₂ at rest, and has Kumagai and Oba's correction for a charge's images. A level (q/q′) is the Fermi level at which those charges' lowest forms tie. Unless they say otherwise, levels are counted from the same method's conduction edge in the perfect cell, with its atoms at rest, so a positive one is in the band. The valence edge is that cell's highest filled level, and a level under it means that the holes would rather be in the band. Two charges' forms may lie at different places, and what is calculated from both then includes the energy of that move. A site that has no such form, as one that traps nothing, has no value. At 30 sites of ten such defects in three compositions, r²SCAN's search was repeated with up to twice the starts and other random shakes. Of their 55 forms, 51 kept their energy within 0.05 eV. The other four differed by 0.3 to 0.5 eV (20 to 35% of r²SCAN's mean gap), two each way, so a search can miss a lower form. In cells four times as large, relaxed again in r²SCAN at the lower cutoff and with no new search, 55 formation energies moved by 0.13 eV, and 39 levels by 0.12 (root mean squares; both about 9% of that gap). Those of charged added O, of two holes and of two trapped electrons moved by up to 0.5. At the same structures, 16 r²SCAN levels differed in VASP by 0.04 eV, and 47 formation energies by 0.08 (root mean squares; 3 and 6% of that gap). From each method's conduction edge, 27 two-electron levels of added O, and of N, F or Cl in an O's place, lay on average 0.60 eV higher in r²SCAN than in the RPA with G₀W₀'s edge, and 0.42 higher in HSE06 (20 and 14% of G₀W₀'s gap). DD-PBE0's and HISS's differed from the RPA's by 2 and 4% of it (root mean squares). No energy or level of this defect in an amorphous film was compared with a measurement, so those and their trends with composition are unchecked. In crystals, the enthalpies of making Zn₃N₂, GaN and InN from their metals' oxides and N₂, with O₂ given off, were compared with measured ones, at 298 K and with r²SCAN's harmonic modes. HSE06's were 8% too low (0.39 eV for each N; a root mean square), which misses our bar of 0.2 eV, DD-PBE0's 8%, r²SCAN's 6% and HISS's 3%. HSE06's changes between metals were off by 22% of the measured changes, within our bar of 50%. In crystalline ZnO, the (0/−1) level's depth under the conduction edge was compared with a measured optical threshold. HSE06's was 45% too shallow (0.95 eV), which misses our bar of 0.3 eV, r²SCAN's 72%, DD-PBE0's 30% and HISS's 27%, though a threshold can overstate a level's depth. There HSE06 puts most of the neutral form's hole on N, as is observed. The level's change between oxides is unchecked. HSE06's gap of amorphous InGaZnO₄ is 21% under measured ones, and DD-PBE0's and HISS's are 8 to 9% over."], "members": [{"member": "cell 1, site 120 (InGaZn)", "r²SCAN": -0.81, "HSE06": -1.07, "DD-PBE0": -1.41, "HISS": -1.27, "HSE06, relaxed": -1.05}, {"member": "cell 1, site 121 (In2Ga2)", "r²SCAN": -0.6, "HSE06": -0.91, "DD-PBE0": -1.28, "HISS": -1.3, "HSE06, relaxed": -0.94}, {"member": "cell 2, site 107 (InGaZn2)", "r²SCAN": -1.04, "HSE06": -1.43, "DD-PBE0": -1.8, "HISS": -1.75, "HSE06, relaxed": -1.45}, {"member": "cell 2, site 113 (In3)", "r²SCAN": 0.06, "HSE06": -0.14, "DD-PBE0": -0.47, "HISS": -0.25, "HSE06, relaxed": -0.18}, {"member": "cell 3, site 123 (InGaZn)", "note": "Its defect led to a lower form of the cell.", "r²SCAN": -0.38, "HSE06": -0.63, "DD-PBE0": -0.96, "HISS": -0.7, "HSE06, relaxed": -0.67}, {"member": "cell 3, site 76 (In2Zn)", "r²SCAN": -0.35, "HSE06": -0.66, "DD-PBE0": -1.01, "HISS": -0.93, "HSE06, relaxed": -0.69}, {"member": "cell 4, site 127 (In3Zn)", "r²SCAN": -0.32, "HSE06": -0.67, "DD-PBE0": -1.02, "HISS": -0.96, "HSE06, relaxed": -0.7}, {"member": "cell 4, site 80 (In3Zn)", "r²SCAN": -0.63, "HSE06": -0.98, "DD-PBE0": -1.34, "HISS": -1.29, "HSE06, relaxed": -1.0}, {"member": "cell 5, site 72 (In3)", "r²SCAN": -0.05, "HSE06": -0.31, "DD-PBE0": -0.66, "HISS": -0.51, "HSE06, relaxed": -0.36}, {"member": "cell 5, site 96 (In2Ga)", "r²SCAN": -0.2, "HSE06": -0.38, "DD-PBE0": -0.71, "HISS": -0.5, "HSE06, relaxed": -0.42}, {"member": "cell 6, site 152 (InGaZn2)", "r²SCAN": -0.5, "HSE06": -0.99, "DD-PBE0": -1.38, "HISS": -1.43, "HSE06, relaxed": -1.04}, {"member": "cell 6, site 86 (InGaZn)", "r²SCAN": -0.15, "HSE06": -0.36, "DD-PBE0": -0.68, "HISS": -0.37, "HSE06, relaxed": -0.41}], "agreement": {"margin": 0.05, "all methods": {"on_each_member's_sign": {"agree": 10, "disagree": 1, "too_close_to_tell": 1}, "on_each_pair's_order": {"agree": 54, "disagree": 5, "too_close_to_tell": 7}}, "HSE06 against r²SCAN": {"on_each_member's_sign": {"agree": 10, "disagree": 1, "too_close_to_tell": 1}, "on_each_pair's_order": {"agree": 58, "disagree": 1, "too_close_to_tell": 7}, "mean_difference": -0.297, "mean_absolute_difference_as_percent_of_the_mean_size": 69.9, "mean_absolute_difference_in_changes_between_members_as_percent_of_their_mean_size": 27.3}, "DD-PBE0 against r²SCAN": {"on_each_member's_sign": {"agree": 10, "disagree": 1, "too_close_to_tell": 1}, "on_each_pair's_order": {"agree": 56, "disagree": 2, "too_close_to_tell": 8}, "mean_difference": -0.646, "mean_absolute_difference_as_percent_of_the_mean_size": 152.3, "mean_absolute_difference_in_changes_between_members_as_percent_of_their_mean_size": 33.3}, "HISS against r²SCAN": {"on_each_member's_sign": {"agree": 10, "disagree": 1, "too_close_to_tell": 1}, "on_each_pair's_order": {"agree": 54, "disagree": 5, "too_close_to_tell": 7}, "mean_difference": -0.524, "mean_absolute_difference_as_percent_of_the_mean_size": 123.6, "mean_absolute_difference_in_changes_between_members_as_percent_of_their_mean_size": 66.7}, "HSE06, relaxed against r²SCAN": {"on_each_member's_sign": {"agree": 10, "disagree": 1, "too_close_to_tell": 1}, "on_each_pair's_order": {"agree": 56, "disagree": 1, "too_close_to_tell": 9}, "mean_difference": -0.328, "mean_absolute_difference_as_percent_of_the_mean_size": 77.4, "mean_absolute_difference_in_changes_between_members_as_percent_of_their_mean_size": 27.2}}}, {"quantity": "the level (+1/−1) over the valence edge, in eV", "methods_and_checks": ["Plane-wave PAW DFT in our DFT code, in periodic amorphous cells of about 72 metal atoms that a learned potential quenched and r²SCAN relaxed. r²SCAN found the structures, and the hybrids are single points there. DD-PBE0 has 1/ε∞ of exact exchange, and HISS is a double range-separated hybrid. Each site is an O that was chosen at random, apart from its cell's others. \"HSE06, relaxed\" is no single point, but has each structure converged again in HSE06. At each charge DFT relaxed starting structures about the site. Where a first round of those gave a form of the wanted sort, with an even number of electrons, a learned potential proposed more. The lowest form of that sort was taken, which needn't be the lowest in the cell. Where hops were searched, it then settled, step by step, into any lower minimum that it reaches with its charge kept, either over less than 0.2 eV or, if that minimum is no hop away, by a way no higher than its lowest hop. The film wasn't annealed about it. At −1 it's the ion N³⁻ at the chosen O's site, or within 2.5 Å of it. At 0 that N has one hole, and at +1 it's bonded to a neighbouring O, wherever the two then lie. A lone N with two holes, or one that is bonded to several O, wasn't searched. A single hole counts as trapped if two atoms have at least 0.45 of its spin in r²SCAN, by Hirshfeld's moments. r²SCAN tends to spread a hole, and to distort the film too little about it. It may find none where a hybrid would, and the hybrids' single points may bind one too weakly. That, or a missed form, would make the correlation energy U too low. A formation energy has the Fermi level at the same method's conduction edge, counts N from ½N₂ and O from ½O₂ at rest, and has Kumagai and Oba's correction for a charge's images. A level (q/q′) is the Fermi level at which those charges' lowest forms tie. Unless they say otherwise, levels are counted from the same method's conduction edge in the perfect cell, with its atoms at rest, so a positive one is in the band. The valence edge is that cell's highest filled level, and a level under it means that the holes would rather be in the band. Two charges' forms may lie at different places, and what is calculated from both then includes the energy of that move. A site that has no such form, as one that traps nothing, has no value. At 30 sites of ten such defects in three compositions, r²SCAN's search was repeated with up to twice the starts and other random shakes. Of their 55 forms, 51 kept their energy within 0.05 eV. The other four differed by 0.3 to 0.5 eV (20 to 35% of r²SCAN's mean gap), two each way, so a search can miss a lower form. In cells four times as large, relaxed again in r²SCAN at the lower cutoff and with no new search, 55 formation energies moved by 0.13 eV, and 39 levels by 0.12 (root mean squares; both about 9% of that gap). Those of charged added O, of two holes and of two trapped electrons moved by up to 0.5. At the same structures, 16 r²SCAN levels differed in VASP by 0.04 eV, and 47 formation energies by 0.08 (root mean squares; 3 and 6% of that gap). From each method's conduction edge, 27 two-electron levels of added O, and of N, F or Cl in an O's place, lay on average 0.60 eV higher in r²SCAN than in the RPA with G₀W₀'s edge, and 0.42 higher in HSE06 (20 and 14% of G₀W₀'s gap). DD-PBE0's and HISS's differed from the RPA's by 2 and 4% of it (root mean squares). No energy or level of this defect in an amorphous film was compared with a measurement, so those and their trends with composition are unchecked. In crystals, the enthalpies of making Zn₃N₂, GaN and InN from their metals' oxides and N₂, with O₂ given off, were compared with measured ones, at 298 K and with r²SCAN's harmonic modes. HSE06's were 8% too low (0.39 eV for each N; a root mean square), which misses our bar of 0.2 eV, DD-PBE0's 8%, r²SCAN's 6% and HISS's 3%. HSE06's changes between metals were off by 22% of the measured changes, within our bar of 50%. In crystalline ZnO, the (0/−1) level's depth under the conduction edge was compared with a measured optical threshold. HSE06's was 45% too shallow (0.95 eV), which misses our bar of 0.3 eV, r²SCAN's 72%, DD-PBE0's 30% and HISS's 27%, though a threshold can overstate a level's depth. There HSE06 puts most of the neutral form's hole on N, as is observed. The level's change between oxides is unchecked. HSE06's gap of amorphous InGaZnO₄ is 21% under measured ones, and DD-PBE0's and HISS's are 8 to 9% over."], "members": [{"member": "cell 1, site 120 (InGaZn)", "r²SCAN": 0.49, "HSE06": 1.34, "DD-PBE0": 1.82, "HISS": 1.83, "HSE06, relaxed": 1.38}, {"member": "cell 1, site 121 (In2Ga2)", "r²SCAN": 0.63, "HSE06": 1.52, "DD-PBE0": 2.0, "HISS": 2.0, "HSE06, relaxed": 1.56}, {"member": "cell 2, site 107 (InGaZn2)", "r²SCAN": 0.26, "HSE06": 1.25, "DD-PBE0": 1.74, "HISS": 1.83, "HSE06, relaxed": 1.25}, {"member": "cell 2, site 113 (In3)", "r²SCAN": 0.81, "HSE06": 1.74, "DD-PBE0": 2.23, "HISS": 2.32, "HSE06, relaxed": 1.74}, {"member": "cell 3, site 123 (InGaZn)", "note": "Its defect led to a lower form of the cell.", "r²SCAN": 0.43, "HSE06": 1.4, "DD-PBE0": 1.9, "HISS": 1.95, "HSE06, relaxed": 1.47}, {"member": "cell 3, site 76 (In2Zn)", "r²SCAN": 0.81, "HSE06": 1.7, "DD-PBE0": 2.18, "HISS": 2.12, "HSE06, relaxed": 1.77}, {"member": "cell 4, site 127 (In3Zn)", "r²SCAN": 0.45, "HSE06": 1.34, "DD-PBE0": 1.82, "HISS": 1.85, "HSE06, relaxed": 1.36}, {"member": "cell 4, site 80 (In3Zn)", "r²SCAN": 0.39, "HSE06": 1.29, "DD-PBE0": 1.78, "HISS": 1.84, "HSE06, relaxed": 1.32}, {"member": "cell 5, site 72 (In3)", "r²SCAN": 0.79, "HSE06": 1.74, "DD-PBE0": 2.24, "HISS": 2.38, "HSE06, relaxed": 1.78}, {"member": "cell 5, site 96 (In2Ga)", "r²SCAN": 0.52, "HSE06": 1.44, "DD-PBE0": 1.94, "HISS": 2.01, "HSE06, relaxed": 1.48}, {"member": "cell 6, site 152 (InGaZn2)", "r²SCAN": 0.31, "HSE06": 1.24, "DD-PBE0": 1.72, "HISS": 1.71, "HSE06, relaxed": 1.27}, {"member": "cell 6, site 86 (InGaZn)", "r²SCAN": 0.64, "HSE06": 1.63, "DD-PBE0": 2.14, "HISS": 2.28}], "agreement": {"margin": 0.05, "all methods": {"on_each_member's_sign": {"agree": 12, "disagree": 0}, "on_each_pair's_order": {"agree": 45, "disagree": 2, "too_close_to_tell": 19}}, "HSE06 against r²SCAN": {"on_each_member's_sign": {"agree": 12, "disagree": 0}, "on_each_pair's_order": {"agree": 51, "disagree": 1, "too_close_to_tell": 14}, "mean_difference": 0.925, "mean_absolute_difference_as_percent_of_the_mean_size": 170.0, "mean_absolute_difference_in_changes_between_members_as_percent_of_their_mean_size": 22.7}, "DD-PBE0 against r²SCAN": {"on_each_member's_sign": {"agree": 12, "disagree": 0}, "on_each_pair's_order": {"agree": 51, "disagree": 1, "too_close_to_tell": 14}, "mean_difference": 1.42, "mean_absolute_difference_as_percent_of_the_mean_size": 260.0, "mean_absolute_difference_in_changes_between_members_as_percent_of_their_mean_size": 27.1}, "HISS against r²SCAN": {"on_each_member's_sign": {"agree": 12, "disagree": 0}, "on_each_pair's_order": {"agree": 47, "disagree": 2, "too_close_to_tell": 17}, "mean_difference": 1.47, "mean_absolute_difference_as_percent_of_the_mean_size": 269.4, "mean_absolute_difference_in_changes_between_members_as_percent_of_their_mean_size": 55.1}, "HSE06, relaxed against r²SCAN": {"on_each_member's_sign": {"agree": 11, "disagree": 0}, "on_each_pair's_order": {"agree": 43, "disagree": 1, "too_close_to_tell": 11}, "mean_difference": 0.954, "mean_absolute_difference_as_percent_of_the_mean_size": 178.1, "mean_absolute_difference_in_changes_between_members_as_percent_of_their_mean_size": 20.9}}}, {"quantity": "the level (+1/0) over the valence edge, in eV", "methods_and_checks": ["Plane-wave PAW DFT in our DFT code, in periodic amorphous cells of about 72 metal atoms that a learned potential quenched and r²SCAN relaxed. r²SCAN found the structures, and the hybrids are single points there. DD-PBE0 has 1/ε∞ of exact exchange, and HISS is a double range-separated hybrid. Each site is an O that was chosen at random, apart from its cell's others. \"HSE06, relaxed\" is no single point, but has each structure converged again in HSE06. At each charge DFT relaxed starting structures about the site. Where a first round of those gave a form of the wanted sort, with an even number of electrons, a learned potential proposed more. The lowest form of that sort was taken, which needn't be the lowest in the cell. Where hops were searched, it then settled, step by step, into any lower minimum that it reaches with its charge kept, either over less than 0.2 eV or, if that minimum is no hop away, by a way no higher than its lowest hop. The film wasn't annealed about it. At −1 it's the ion N³⁻ at the chosen O's site, or within 2.5 Å of it. At 0 that N has one hole, and at +1 it's bonded to a neighbouring O, wherever the two then lie. A lone N with two holes, or one that is bonded to several O, wasn't searched. A single hole counts as trapped if two atoms have at least 0.45 of its spin in r²SCAN, by Hirshfeld's moments. r²SCAN tends to spread a hole, and to distort the film too little about it. It may find none where a hybrid would, and the hybrids' single points may bind one too weakly. That, or a missed form, would make the correlation energy U too low. A formation energy has the Fermi level at the same method's conduction edge, counts N from ½N₂ and O from ½O₂ at rest, and has Kumagai and Oba's correction for a charge's images. A level (q/q′) is the Fermi level at which those charges' lowest forms tie. Unless they say otherwise, levels are counted from the same method's conduction edge in the perfect cell, with its atoms at rest, so a positive one is in the band. The valence edge is that cell's highest filled level, and a level under it means that the holes would rather be in the band. Two charges' forms may lie at different places, and what is calculated from both then includes the energy of that move. A site that has no such form, as one that traps nothing, has no value. At 30 sites of ten such defects in three compositions, r²SCAN's search was repeated with up to twice the starts and other random shakes. Of their 55 forms, 51 kept their energy within 0.05 eV. The other four differed by 0.3 to 0.5 eV (20 to 35% of r²SCAN's mean gap), two each way, so a search can miss a lower form. In cells four times as large, relaxed again in r²SCAN at the lower cutoff and with no new search, 55 formation energies moved by 0.13 eV, and 39 levels by 0.12 (root mean squares; both about 9% of that gap). Those of charged added O, of two holes and of two trapped electrons moved by up to 0.5. At the same structures, 16 r²SCAN levels differed in VASP by 0.04 eV, and 47 formation energies by 0.08 (root mean squares; 3 and 6% of that gap). From each method's conduction edge, 27 two-electron levels of added O, and of N, F or Cl in an O's place, lay on average 0.60 eV higher in r²SCAN than in the RPA with G₀W₀'s edge, and 0.42 higher in HSE06 (20 and 14% of G₀W₀'s gap). DD-PBE0's and HISS's differed from the RPA's by 2 and 4% of it (root mean squares). No energy or level of this defect in an amorphous film was compared with a measurement, so those and their trends with composition are unchecked. In crystals, the enthalpies of making Zn₃N₂, GaN and InN from their metals' oxides and N₂, with O₂ given off, were compared with measured ones, at 298 K and with r²SCAN's harmonic modes. HSE06's were 8% too low (0.39 eV for each N; a root mean square), which misses our bar of 0.2 eV, DD-PBE0's 8%, r²SCAN's 6% and HISS's 3%. HSE06's changes between metals were off by 22% of the measured changes, within our bar of 50%. In crystalline ZnO, the (0/−1) level's depth under the conduction edge was compared with a measured optical threshold. HSE06's was 45% too shallow (0.95 eV), which misses our bar of 0.3 eV, r²SCAN's 72%, DD-PBE0's 30% and HISS's 27%, though a threshold can overstate a level's depth. There HSE06 puts most of the neutral form's hole on N, as is observed. The level's change between oxides is unchecked. HSE06's gap of amorphous InGaZnO₄ is 21% under measured ones, and DD-PBE0's and HISS's are 8 to 9% over."], "members": [{"member": "cell 1, site 120 (InGaZn)", "r²SCAN": 0.62, "HSE06": 1.51, "DD-PBE0": 1.96, "HISS": 1.74, "HSE06, relaxed": 1.51}, {"member": "cell 1, site 121 (In2Ga2)", "r²SCAN": 0.69, "HSE06": 1.71, "DD-PBE0": 2.19, "HISS": 2.1, "HSE06, relaxed": 1.75}, {"member": "cell 2, site 107 (InGaZn2)", "r²SCAN": 0.32, "HSE06": 1.57, "DD-PBE0": 2.06, "HISS": 2.11, "HSE06, relaxed": 1.56}, {"member": "cell 2, site 113 (In3)", "r²SCAN": 0.3, "HSE06": 1.25, "DD-PBE0": 1.71, "HISS": 1.57, "HSE06, relaxed": 1.27}, {"member": "cell 3, site 123 (InGaZn)", "note": "Its defect led to a lower form of the cell.", "r²SCAN": 0.24, "HSE06": 1.32, "DD-PBE0": 1.79, "HISS": 1.63, "HSE06, relaxed": 1.43}, {"member": "cell 3, site 76 (In2Zn)", "r²SCAN": 0.84, "HSE06": 1.82, "DD-PBE0": 2.27, "HISS": 2.04, "HSE06, relaxed": 1.88}, {"member": "cell 4, site 127 (In3Zn)", "r²SCAN": 0.19, "HSE06": 1.26, "DD-PBE0": 1.73, "HISS": 1.64, "HSE06, relaxed": 1.29}, {"member": "cell 4, site 80 (In3Zn)", "r²SCAN": 0.37, "HSE06": 1.46, "DD-PBE0": 1.94, "HISS": 1.95, "HSE06, relaxed": 1.49}, {"member": "cell 5, site 72 (In3)", "r²SCAN": 0.51, "HSE06": 1.59, "DD-PBE0": 2.07, "HISS": 2.11, "HSE06, relaxed": 1.64}, {"member": "cell 5, site 96 (In2Ga)", "r²SCAN": 0.12, "HSE06": 1.06, "DD-PBE0": 1.52, "HISS": 1.37, "HSE06, relaxed": 1.1}, {"member": "cell 6, site 152 (InGaZn2)", "r²SCAN": 0.11, "HSE06": 1.33, "DD-PBE0": 1.82, "HISS": 1.8, "HSE06, relaxed": 1.37}, {"member": "cell 6, site 86 (InGaZn)", "r²SCAN": 0.43, "HSE06": 1.48, "DD-PBE0": 1.95, "HISS": 1.89}], "agreement": {"margin": 0.05, "all methods": {"on_each_member's_sign": {"agree": 12, "disagree": 0}, "on_each_pair's_order": {"agree": 44, "disagree": 15, "too_close_to_tell": 7}}, "HSE06 against r²SCAN": {"on_each_member's_sign": {"agree": 12, "disagree": 0}, "on_each_pair's_order": {"agree": 50, "disagree": 6, "too_close_to_tell": 10}, "mean_difference": 1.05, "mean_absolute_difference_as_percent_of_the_mean_size": 266.2, "mean_absolute_difference_in_changes_between_members_as_percent_of_their_mean_size": 45.4}, "DD-PBE0 against r²SCAN": {"on_each_member's_sign": {"agree": 12, "disagree": 0}, "on_each_pair's_order": {"agree": 50, "disagree": 6, "too_close_to_tell": 10}, "mean_difference": 1.52, "mean_absolute_difference_as_percent_of_the_mean_size": 385.4, "mean_absolute_difference_in_changes_between_members_as_percent_of_their_mean_size": 50.8}, "HISS against r²SCAN": {"on_each_member's_sign": {"agree": 12, "disagree": 0}, "on_each_pair's_order": {"agree": 44, "disagree": 15, "too_close_to_tell": 7}, "mean_difference": 1.43, "mean_absolute_difference_as_percent_of_the_mean_size": 363.1, "mean_absolute_difference_in_changes_between_members_as_percent_of_their_mean_size": 89.3}, "HSE06, relaxed against r²SCAN": {"on_each_member's_sign": {"agree": 11, "disagree": 0}, "on_each_pair's_order": {"agree": 44, "disagree": 4, "too_close_to_tell": 7}, "mean_difference": 1.09, "mean_absolute_difference_as_percent_of_the_mean_size": 278.0, "mean_absolute_difference_in_changes_between_members_as_percent_of_their_mean_size": 48.5}}}, {"quantity": "the level (0/−1) over the valence edge, in eV", "methods_and_checks": ["Plane-wave PAW DFT in our DFT code, in periodic amorphous cells of about 72 metal atoms that a learned potential quenched and r²SCAN relaxed. r²SCAN found the structures, and the hybrids are single points there. DD-PBE0 has 1/ε∞ of exact exchange, and HISS is a double range-separated hybrid. Each site is an O that was chosen at random, apart from its cell's others. \"HSE06, relaxed\" is no single point, but has each structure converged again in HSE06. At each charge DFT relaxed starting structures about the site. Where a first round of those gave a form of the wanted sort, with an even number of electrons, a learned potential proposed more. The lowest form of that sort was taken, which needn't be the lowest in the cell. Where hops were searched, it then settled, step by step, into any lower minimum that it reaches with its charge kept, either over less than 0.2 eV or, if that minimum is no hop away, by a way no higher than its lowest hop. The film wasn't annealed about it. At −1 it's the ion N³⁻ at the chosen O's site, or within 2.5 Å of it. At 0 that N has one hole, and at +1 it's bonded to a neighbouring O, wherever the two then lie. A lone N with two holes, or one that is bonded to several O, wasn't searched. A single hole counts as trapped if two atoms have at least 0.45 of its spin in r²SCAN, by Hirshfeld's moments. r²SCAN tends to spread a hole, and to distort the film too little about it. It may find none where a hybrid would, and the hybrids' single points may bind one too weakly. That, or a missed form, would make the correlation energy U too low. A formation energy has the Fermi level at the same method's conduction edge, counts N from ½N₂ and O from ½O₂ at rest, and has Kumagai and Oba's correction for a charge's images. A level (q/q′) is the Fermi level at which those charges' lowest forms tie. Unless they say otherwise, levels are counted from the same method's conduction edge in the perfect cell, with its atoms at rest, so a positive one is in the band. The valence edge is that cell's highest filled level, and a level under it means that the holes would rather be in the band. Two charges' forms may lie at different places, and what is calculated from both then includes the energy of that move. A site that has no such form, as one that traps nothing, has no value. At 30 sites of ten such defects in three compositions, r²SCAN's search was repeated with up to twice the starts and other random shakes. Of their 55 forms, 51 kept their energy within 0.05 eV. The other four differed by 0.3 to 0.5 eV (20 to 35% of r²SCAN's mean gap), two each way, so a search can miss a lower form. In cells four times as large, relaxed again in r²SCAN at the lower cutoff and with no new search, 55 formation energies moved by 0.13 eV, and 39 levels by 0.12 (root mean squares; both about 9% of that gap). Those of charged added O, of two holes and of two trapped electrons moved by up to 0.5. At the same structures, 16 r²SCAN levels differed in VASP by 0.04 eV, and 47 formation energies by 0.08 (root mean squares; 3 and 6% of that gap). From each method's conduction edge, 27 two-electron levels of added O, and of N, F or Cl in an O's place, lay on average 0.60 eV higher in r²SCAN than in the RPA with G₀W₀'s edge, and 0.42 higher in HSE06 (20 and 14% of G₀W₀'s gap). DD-PBE0's and HISS's differed from the RPA's by 2 and 4% of it (root mean squares). No energy or level of this defect in an amorphous film was compared with a measurement, so those and their trends with composition are unchecked. In crystals, the enthalpies of making Zn₃N₂, GaN and InN from their metals' oxides and N₂, with O₂ given off, were compared with measured ones, at 298 K and with r²SCAN's harmonic modes. HSE06's were 8% too low (0.39 eV for each N; a root mean square), which misses our bar of 0.2 eV, DD-PBE0's 8%, r²SCAN's 6% and HISS's 3%. HSE06's changes between metals were off by 22% of the measured changes, within our bar of 50%. In crystalline ZnO, the (0/−1) level's depth under the conduction edge was compared with a measured optical threshold. HSE06's was 45% too shallow (0.95 eV), which misses our bar of 0.3 eV, r²SCAN's 72%, DD-PBE0's 30% and HISS's 27%, though a threshold can overstate a level's depth. There HSE06 puts most of the neutral form's hole on N, as is observed. The level's change between oxides is unchecked. HSE06's gap of amorphous InGaZnO₄ is 21% under measured ones, and DD-PBE0's and HISS's are 8 to 9% over."], "members": [{"member": "cell 1, site 120 (InGaZn)", "r²SCAN": 0.36, "HSE06": 1.17, "DD-PBE0": 1.68, "HISS": 1.92, "HSE06, relaxed": 1.24}, {"member": "cell 1, site 121 (In2Ga2)", "r²SCAN": 0.57, "HSE06": 1.33, "DD-PBE0": 1.82, "HISS": 1.89, "HSE06, relaxed": 1.36}, {"member": "cell 2, site 107 (InGaZn2)", "r²SCAN": 0.21, "HSE06": 0.93, "DD-PBE0": 1.43, "HISS": 1.56, "HSE06, relaxed": 0.94}, {"member": "cell 2, site 113 (In3)", "r²SCAN": 1.31, "HSE06": 2.22, "DD-PBE0": 2.75, "HISS": 3.07, "HSE06, relaxed": 2.21}, {"member": "cell 3, site 123 (InGaZn)", "note": "Its defect led to a lower form of the cell.", "r²SCAN": 0.62, "HSE06": 1.48, "DD-PBE0": 2.01, "HISS": 2.28, "HSE06, relaxed": 1.52}, {"member": "cell 3, site 76 (In2Zn)", "r²SCAN": 0.79, "HSE06": 1.59, "DD-PBE0": 2.08, "HISS": 2.19, "HSE06, relaxed": 1.65}, {"member": "cell 4, site 127 (In3Zn)", "r²SCAN": 0.71, "HSE06": 1.42, "DD-PBE0": 1.92, "HISS": 2.06, "HSE06, relaxed": 1.43}, {"member": "cell 4, site 80 (In3Zn)", "r²SCAN": 0.4, "HSE06": 1.11, "DD-PBE0": 1.61, "HISS": 1.73, "HSE06, relaxed": 1.14}, {"member": "cell 5, site 72 (In3)", "r²SCAN": 1.07, "HSE06": 1.89, "DD-PBE0": 2.41, "HISS": 2.64, "HSE06, relaxed": 1.91}, {"member": "cell 5, site 96 (In2Ga)", "r²SCAN": 0.92, "HSE06": 1.83, "DD-PBE0": 2.35, "HISS": 2.65, "HSE06, relaxed": 1.85}, {"member": "cell 6, site 152 (InGaZn2)", "r²SCAN": 0.51, "HSE06": 1.14, "DD-PBE0": 1.62, "HISS": 1.62, "HSE06, relaxed": 1.17}, {"member": "cell 6, site 86 (InGaZn)", "r²SCAN": 0.86, "HSE06": 1.78, "DD-PBE0": 2.32, "HISS": 2.67, "HSE06, relaxed": 1.8}], "agreement": {"margin": 0.05, "all methods": {"on_each_member's_sign": {"agree": 12, "disagree": 0}, "on_each_pair's_order": {"agree": 56, "disagree": 4, "too_close_to_tell": 6}}, "HSE06 against r²SCAN": {"on_each_member's_sign": {"agree": 12, "disagree": 0}, "on_each_pair's_order": {"agree": 60, "disagree": 1, "too_close_to_tell": 5}, "mean_difference": 0.797, "mean_absolute_difference_as_percent_of_the_mean_size": 114.8, "mean_absolute_difference_in_changes_between_members_as_percent_of_their_mean_size": 29.6}, "DD-PBE0 against r²SCAN": {"on_each_member's_sign": {"agree": 12, "disagree": 0}, "on_each_pair's_order": {"agree": 60, "disagree": 2, "too_close_to_tell": 4}, "mean_difference": 1.31, "mean_absolute_difference_as_percent_of_the_mean_size": 188.1, "mean_absolute_difference_in_changes_between_members_as_percent_of_their_mean_size": 35.0}, "HISS against r²SCAN": {"on_each_member's_sign": {"agree": 12, "disagree": 0}, "on_each_pair's_order": {"agree": 56, "disagree": 4, "too_close_to_tell": 6}, "mean_difference": 1.5, "mean_absolute_difference_as_percent_of_the_mean_size": 215.5, "mean_absolute_difference_in_changes_between_members_as_percent_of_their_mean_size": 68.3}, "HSE06, relaxed against r²SCAN": {"on_each_member's_sign": {"agree": 12, "disagree": 0}, "on_each_pair's_order": {"agree": 60, "disagree": 2, "too_close_to_tell": 4}, "mean_difference": 0.824, "mean_absolute_difference_as_percent_of_the_mean_size": 118.7, "mean_absolute_difference_in_changes_between_members_as_percent_of_their_mean_size": 29.4}}}, {"quantity": "the correlation energy U, which is the second electron's level less the first's, in eV", "methods_and_checks": ["Plane-wave PAW DFT in our DFT code, in periodic amorphous cells of about 72 metal atoms that a learned potential quenched and r²SCAN relaxed. r²SCAN found the structures, and the hybrids are single points there. DD-PBE0 has 1/ε∞ of exact exchange, and HISS is a double range-separated hybrid. Each site is an O that was chosen at random, apart from its cell's others. \"HSE06, relaxed\" is no single point, but has each structure converged again in HSE06. At each charge DFT relaxed starting structures about the site. Where a first round of those gave a form of the wanted sort, with an even number of electrons, a learned potential proposed more. The lowest form of that sort was taken, which needn't be the lowest in the cell. Where hops were searched, it then settled, step by step, into any lower minimum that it reaches with its charge kept, either over less than 0.2 eV or, if that minimum is no hop away, by a way no higher than its lowest hop. The film wasn't annealed about it. At −1 it's the ion N³⁻ at the chosen O's site, or within 2.5 Å of it. At 0 that N has one hole, and at +1 it's bonded to a neighbouring O, wherever the two then lie. A lone N with two holes, or one that is bonded to several O, wasn't searched. A single hole counts as trapped if two atoms have at least 0.45 of its spin in r²SCAN, by Hirshfeld's moments. r²SCAN tends to spread a hole, and to distort the film too little about it. It may find none where a hybrid would, and the hybrids' single points may bind one too weakly. That, or a missed form, would make the correlation energy U too low. A formation energy has the Fermi level at the same method's conduction edge, counts N from ½N₂ and O from ½O₂ at rest, and has Kumagai and Oba's correction for a charge's images. A level (q/q′) is the Fermi level at which those charges' lowest forms tie. Unless they say otherwise, levels are counted from the same method's conduction edge in the perfect cell, with its atoms at rest, so a positive one is in the band. The valence edge is that cell's highest filled level, and a level under it means that the holes would rather be in the band. Two charges' forms may lie at different places, and what is calculated from both then includes the energy of that move. A site that has no such form, as one that traps nothing, has no value. At 30 sites of ten such defects in three compositions, r²SCAN's search was repeated with up to twice the starts and other random shakes. Of their 55 forms, 51 kept their energy within 0.05 eV. The other four differed by 0.3 to 0.5 eV (20 to 35% of r²SCAN's mean gap), two each way, so a search can miss a lower form. In cells four times as large, relaxed again in r²SCAN at the lower cutoff and with no new search, 55 formation energies moved by 0.13 eV, and 39 levels by 0.12 (root mean squares; both about 9% of that gap). Those of charged added O, of two holes and of two trapped electrons moved by up to 0.5. At the same structures, 16 r²SCAN levels differed in VASP by 0.04 eV, and 47 formation energies by 0.08 (root mean squares; 3 and 6% of that gap). From each method's conduction edge, 27 two-electron levels of added O, and of N, F or Cl in an O's place, lay on average 0.60 eV higher in r²SCAN than in the RPA with G₀W₀'s edge, and 0.42 higher in HSE06 (20 and 14% of G₀W₀'s gap). DD-PBE0's and HISS's differed from the RPA's by 2 and 4% of it (root mean squares). No energy or level of this defect in an amorphous film was compared with a measurement, so those and their trends with composition are unchecked. In crystals, the enthalpies of making Zn₃N₂, GaN and InN from their metals' oxides and N₂, with O₂ given off, were compared with measured ones, at 298 K and with r²SCAN's harmonic modes. HSE06's were 8% too low (0.39 eV for each N; a root mean square), which misses our bar of 0.2 eV, DD-PBE0's 8%, r²SCAN's 6% and HISS's 3%. HSE06's changes between metals were off by 22% of the measured changes, within our bar of 50%. In crystalline ZnO, the (0/−1) level's depth under the conduction edge was compared with a measured optical threshold. HSE06's was 45% too shallow (0.95 eV), which misses our bar of 0.3 eV, r²SCAN's 72%, DD-PBE0's 30% and HISS's 27%, though a threshold can overstate a level's depth. There HSE06 puts most of the neutral form's hole on N, as is observed. The level's change between oxides is unchecked. HSE06's gap of amorphous InGaZnO₄ is 21% under measured ones, and DD-PBE0's and HISS's are 8 to 9% over."], "members": [{"member": "cell 1, site 120 (InGaZn)", "r²SCAN": -0.26, "HSE06": -0.34, "DD-PBE0": -0.28, "HISS": 0.18, "HSE06, relaxed": -0.27}, {"member": "cell 1, site 121 (In2Ga2)", "r²SCAN": -0.12, "HSE06": -0.38, "DD-PBE0": -0.37, "HISS": -0.21, "HSE06, relaxed": -0.39}, {"member": "cell 2, site 107 (InGaZn2)", "r²SCAN": -0.1, "HSE06": -0.64, "DD-PBE0": -0.63, "HISS": -0.55, "HSE06, relaxed": -0.62}, {"member": "cell 2, site 113 (In3)", "r²SCAN": 1.01, "HSE06": 0.97, "DD-PBE0": 1.04, "HISS": 1.5, "HSE06, relaxed": 0.94}, {"member": "cell 3, site 123 (InGaZn)", "note": "Its defect led to a lower form of the cell.", "r²SCAN": 0.38, "HSE06": 0.16, "DD-PBE0": 0.22, "HISS": 0.65, "HSE06, relaxed": 0.09}, {"member": "cell 3, site 76 (In2Zn)", "r²SCAN": -0.05, "HSE06": -0.23, "DD-PBE0": -0.18, "HISS": 0.14, "HSE06, relaxed": -0.23}, {"member": "cell 4, site 127 (In3Zn)", "r²SCAN": 0.53, "HSE06": 0.16, "DD-PBE0": 0.19, "HISS": 0.42, "HSE06, relaxed": 0.15}, {"member": "cell 4, site 80 (In3Zn)", "r²SCAN": 0.03, "HSE06": -0.35, "DD-PBE0": -0.33, "HISS": -0.22, "HSE06, relaxed": -0.35}, {"member": "cell 5, site 72 (In3)", "r²SCAN": 0.57, "HSE06": 0.3, "DD-PBE0": 0.33, "HISS": 0.53, "HSE06, relaxed": 0.27}, {"member": "cell 5, site 96 (In2Ga)", "r²SCAN": 0.8, "HSE06": 0.77, "DD-PBE0": 0.83, "HISS": 1.28, "HSE06, relaxed": 0.75}, {"member": "cell 6, site 152 (InGaZn2)", "r²SCAN": 0.4, "HSE06": -0.19, "DD-PBE0": -0.2, "HISS": -0.18, "HSE06, relaxed": -0.2}, {"member": "cell 6, site 86 (InGaZn)", "r²SCAN": 0.43, "HSE06": 0.3, "DD-PBE0": 0.36, "HISS": 0.78}], "agreement": {"margin": 0.05, "all methods": {"on_each_member's_sign": {"agree": 8, "disagree": 3, "too_close_to_tell": 1}, "on_each_pair's_order": {"agree": 46, "disagree": 10, "too_close_to_tell": 10}}, "HSE06 against r²SCAN": {"on_each_member's_sign": {"agree": 9, "disagree": 1, "too_close_to_tell": 2}, "on_each_pair's_order": {"agree": 51, "disagree": 3, "too_close_to_tell": 12}, "mean_difference": -0.258, "mean_absolute_difference_as_percent_of_the_mean_size": 66.0, "mean_absolute_difference_in_changes_between_members_as_percent_of_their_mean_size": 45.9}, "DD-PBE0 against r²SCAN": {"on_each_member's_sign": {"agree": 9, "disagree": 1, "too_close_to_tell": 2}, "on_each_pair's_order": {"agree": 51, "disagree": 4, "too_close_to_tell": 11}, "mean_difference": -0.22, "mean_absolute_difference_as_percent_of_the_mean_size": 59.0, "mean_absolute_difference_in_changes_between_members_as_percent_of_their_mean_size": 52.0}, "HISS against r²SCAN": {"on_each_member's_sign": {"agree": 8, "disagree": 2, "too_close_to_tell": 2}, "on_each_pair's_order": {"agree": 46, "disagree": 10, "too_close_to_tell": 10}, "mean_difference": 0.0583, "mean_absolute_difference_as_percent_of_the_mean_size": 79.9, "mean_absolute_difference_in_changes_between_members_as_percent_of_their_mean_size": 92.0}, "HSE06, relaxed against r²SCAN": {"on_each_member's_sign": {"agree": 8, "disagree": 1, "too_close_to_tell": 2}, "on_each_pair's_order": {"agree": 44, "disagree": 4, "too_close_to_tell": 7}, "mean_difference": -0.277, "mean_absolute_difference_as_percent_of_the_mean_size": 71.8, "mean_absolute_difference_in_changes_between_members_as_percent_of_their_mean_size": 45.6}}}, {"quantity": "the formation energy at charge +1, in eV", "methods_and_checks": ["Plane-wave PAW DFT in our DFT code, in periodic amorphous cells of about 72 metal atoms that a learned potential quenched and r²SCAN relaxed. r²SCAN found the structures, and the hybrids are single points there. DD-PBE0 has 1/ε∞ of exact exchange, and HISS is a double range-separated hybrid. Each site is an O that was chosen at random, apart from its cell's others. \"HSE06, relaxed\" is no single point, but has each structure converged again in HSE06. At each charge DFT relaxed starting structures about the site. Where a first round of those gave a form of the wanted sort, with an even number of electrons, a learned potential proposed more. The lowest form of that sort was taken, which needn't be the lowest in the cell. Where hops were searched, it then settled, step by step, into any lower minimum that it reaches with its charge kept, either over less than 0.2 eV or, if that minimum is no hop away, by a way no higher than its lowest hop. The film wasn't annealed about it. At −1 it's the ion N³⁻ at the chosen O's site, or within 2.5 Å of it. At 0 that N has one hole, and at +1 it's bonded to a neighbouring O, wherever the two then lie. A lone N with two holes, or one that is bonded to several O, wasn't searched. A single hole counts as trapped if two atoms have at least 0.45 of its spin in r²SCAN, by Hirshfeld's moments. r²SCAN tends to spread a hole, and to distort the film too little about it. It may find none where a hybrid would, and the hybrids' single points may bind one too weakly. That, or a missed form, would make the correlation energy U too low. A formation energy has the Fermi level at the same method's conduction edge, counts N from ½N₂ and O from ½O₂ at rest, and has Kumagai and Oba's correction for a charge's images. A level (q/q′) is the Fermi level at which those charges' lowest forms tie. Unless they say otherwise, levels are counted from the same method's conduction edge in the perfect cell, with its atoms at rest, so a positive one is in the band. The valence edge is that cell's highest filled level, and a level under it means that the holes would rather be in the band. Two charges' forms may lie at different places, and what is calculated from both then includes the energy of that move. A site that has no such form, as one that traps nothing, has no value. At 30 sites of ten such defects in three compositions, r²SCAN's search was repeated with up to twice the starts and other random shakes. Of their 55 forms, 51 kept their energy within 0.05 eV. The other four differed by 0.3 to 0.5 eV (20 to 35% of r²SCAN's mean gap), two each way, so a search can miss a lower form. In cells four times as large, relaxed again in r²SCAN at the lower cutoff and with no new search, 55 formation energies moved by 0.13 eV, and 39 levels by 0.12 (root mean squares; both about 9% of that gap). Those of charged added O, of two holes and of two trapped electrons moved by up to 0.5. At the same structures, 16 r²SCAN levels differed in VASP by 0.04 eV, and 47 formation energies by 0.08 (root mean squares; 3 and 6% of that gap). From each method's conduction edge, 27 two-electron levels of added O, and of N, F or Cl in an O's place, lay on average 0.60 eV higher in r²SCAN than in the RPA with G₀W₀'s edge, and 0.42 higher in HSE06 (20 and 14% of G₀W₀'s gap). DD-PBE0's and HISS's differed from the RPA's by 2 and 4% of it (root mean squares). No energy or level of this defect in an amorphous film was compared with a measurement, so those and their trends with composition are unchecked. In crystals, the enthalpies of making Zn₃N₂, GaN and InN from their metals' oxides and N₂, with O₂ given off, were compared with measured ones, at 298 K and with r²SCAN's harmonic modes. HSE06's were 8% too low (0.39 eV for each N; a root mean square), which misses our bar of 0.2 eV, DD-PBE0's 8%, r²SCAN's 6% and HISS's 3%. HSE06's changes between metals were off by 22% of the measured changes, within our bar of 50%. In crystalline ZnO, the (0/−1) level's depth under the conduction edge was compared with a measured optical threshold. HSE06's was 45% too shallow (0.95 eV), which misses our bar of 0.3 eV, r²SCAN's 72%, DD-PBE0's 30% and HISS's 27%, though a threshold can overstate a level's depth. There HSE06 puts most of the neutral form's hole on N, as is observed. The level's change between oxides is unchecked. HSE06's gap of amorphous InGaZnO₄ is 21% under measured ones, and DD-PBE0's and HISS's are 8 to 9% over."], "members": [{"member": "cell 1, site 120 (InGaZn)", "r²SCAN": 5.3, "HSE06": 5.62, "DD-PBE0": 6.04, "HISS": 6.46, "HSE06, relaxed": 5.64}, {"member": "cell 1, site 121 (In2Ga2)", "r²SCAN": 4.83, "HSE06": 5.0, "DD-PBE0": 5.4, "HISS": 5.74, "HSE06, relaxed": 5.0}, {"member": "cell 2, site 107 (InGaZn2)", "r²SCAN": 5.49, "HSE06": 5.53, "DD-PBE0": 5.91, "HISS": 6.06, "HSE06, relaxed": 5.54}, {"member": "cell 2, site 113 (In3)", "r²SCAN": 5.41, "HSE06": 5.59, "DD-PBE0": 6.0, "HISS": 6.3, "HSE06, relaxed": 5.59}, {"member": "cell 3, site 123 (InGaZn)", "note": "Its defect led to a lower form of the cell.", "r²SCAN": 5.3, "HSE06": 5.43, "DD-PBE0": 5.82, "HISS": 6.0, "HSE06, relaxed": 5.4}, {"member": "cell 3, site 76 (In2Zn)", "r²SCAN": 4.79, "HSE06": 4.99, "DD-PBE0": 5.4, "HISS": 5.71, "HSE06, relaxed": 5.01}, {"member": "cell 4, site 127 (In3Zn)", "r²SCAN": 5.69, "HSE06": 5.79, "DD-PBE0": 6.2, "HISS": 6.51, "HSE06, relaxed": 5.81}, {"member": "cell 4, site 80 (In3Zn)", "r²SCAN": 5.42, "HSE06": 5.45, "DD-PBE0": 5.84, "HISS": 5.96, "HSE06, relaxed": 5.45}, {"member": "cell 5, site 72 (In3)", "r²SCAN": 5.26, "HSE06": 5.29, "DD-PBE0": 5.67, "HISS": 5.79, "HSE06, relaxed": 5.3}, {"member": "cell 5, site 96 (In2Ga)", "r²SCAN": 5.58, "HSE06": 5.76, "DD-PBE0": 6.16, "HISS": 6.46, "HSE06, relaxed": 5.78}, {"member": "cell 6, site 152 (InGaZn2)", "r²SCAN": 5.8, "HSE06": 5.95, "DD-PBE0": 6.35, "HISS": 6.58, "HSE06, relaxed": 5.98}, {"member": "cell 6, site 86 (InGaZn)", "r²SCAN": 4.91, "HSE06": 5.06, "DD-PBE0": 5.44, "HISS": 5.62}], "agreement": {"margin": 0.05, "all methods": {"on_each_member's_sign": {"agree": 12, "disagree": 0}, "on_each_pair's_order": {"agree": 50, "disagree": 6, "too_close_to_tell": 10}}, "HSE06 against r²SCAN": {"on_each_member's_sign": {"agree": 12, "disagree": 0}, "on_each_pair's_order": {"agree": 55, "disagree": 3, "too_close_to_tell": 8}, "mean_difference": 0.14, "mean_absolute_difference_as_percent_of_the_mean_size": 2.6, "mean_absolute_difference_in_changes_between_members_as_percent_of_their_mean_size": 24.7}, "DD-PBE0 against r²SCAN": {"on_each_member's_sign": {"agree": 12, "disagree": 0}, "on_each_pair's_order": {"agree": 53, "disagree": 3, "too_close_to_tell": 10}, "mean_difference": 0.538, "mean_absolute_difference_as_percent_of_the_mean_size": 10.1, "mean_absolute_difference_in_changes_between_members_as_percent_of_their_mean_size": 28.0}, "HISS against r²SCAN": {"on_each_member's_sign": {"agree": 12, "disagree": 0}, "on_each_pair's_order": {"agree": 50, "disagree": 6, "too_close_to_tell": 10}, "mean_difference": 0.784, "mean_absolute_difference_as_percent_of_the_mean_size": 14.8, "mean_absolute_difference_in_changes_between_members_as_percent_of_their_mean_size": 56.6}, "HSE06, relaxed against r²SCAN": {"on_each_member's_sign": {"agree": 11, "disagree": 0}, "on_each_pair's_order": {"agree": 44, "disagree": 2, "too_close_to_tell": 9}, "mean_difference": 0.148, "mean_absolute_difference_as_percent_of_the_mean_size": 2.8, "mean_absolute_difference_in_changes_between_members_as_percent_of_their_mean_size": 29.5}}}, {"quantity": "the formation energy at charge 0, in eV", "methods_and_checks": ["Plane-wave PAW DFT in our DFT code, in periodic amorphous cells of about 72 metal atoms that a learned potential quenched and r²SCAN relaxed. r²SCAN found the structures, and the hybrids are single points there. DD-PBE0 has 1/ε∞ of exact exchange, and HISS is a double range-separated hybrid. Each site is an O that was chosen at random, apart from its cell's others. \"HSE06, relaxed\" is no single point, but has each structure converged again in HSE06. At each charge DFT relaxed starting structures about the site. Where a first round of those gave a form of the wanted sort, with an even number of electrons, a learned potential proposed more. The lowest form of that sort was taken, which needn't be the lowest in the cell. Where hops were searched, it then settled, step by step, into any lower minimum that it reaches with its charge kept, either over less than 0.2 eV or, if that minimum is no hop away, by a way no higher than its lowest hop. The film wasn't annealed about it. At −1 it's the ion N³⁻ at the chosen O's site, or within 2.5 Å of it. At 0 that N has one hole, and at +1 it's bonded to a neighbouring O, wherever the two then lie. A lone N with two holes, or one that is bonded to several O, wasn't searched. A single hole counts as trapped if two atoms have at least 0.45 of its spin in r²SCAN, by Hirshfeld's moments. r²SCAN tends to spread a hole, and to distort the film too little about it. It may find none where a hybrid would, and the hybrids' single points may bind one too weakly. That, or a missed form, would make the correlation energy U too low. A formation energy has the Fermi level at the same method's conduction edge, counts N from ½N₂ and O from ½O₂ at rest, and has Kumagai and Oba's correction for a charge's images. A level (q/q′) is the Fermi level at which those charges' lowest forms tie. Unless they say otherwise, levels are counted from the same method's conduction edge in the perfect cell, with its atoms at rest, so a positive one is in the band. The valence edge is that cell's highest filled level, and a level under it means that the holes would rather be in the band. Two charges' forms may lie at different places, and what is calculated from both then includes the energy of that move. A site that has no such form, as one that traps nothing, has no value. At 30 sites of ten such defects in three compositions, r²SCAN's search was repeated with up to twice the starts and other random shakes. Of their 55 forms, 51 kept their energy within 0.05 eV. The other four differed by 0.3 to 0.5 eV (20 to 35% of r²SCAN's mean gap), two each way, so a search can miss a lower form. In cells four times as large, relaxed again in r²SCAN at the lower cutoff and with no new search, 55 formation energies moved by 0.13 eV, and 39 levels by 0.12 (root mean squares; both about 9% of that gap). Those of charged added O, of two holes and of two trapped electrons moved by up to 0.5. At the same structures, 16 r²SCAN levels differed in VASP by 0.04 eV, and 47 formation energies by 0.08 (root mean squares; 3 and 6% of that gap). From each method's conduction edge, 27 two-electron levels of added O, and of N, F or Cl in an O's place, lay on average 0.60 eV higher in r²SCAN than in the RPA with G₀W₀'s edge, and 0.42 higher in HSE06 (20 and 14% of G₀W₀'s gap). DD-PBE0's and HISS's differed from the RPA's by 2 and 4% of it (root mean squares). No energy or level of this defect in an amorphous film was compared with a measurement, so those and their trends with composition are unchecked. In crystals, the enthalpies of making Zn₃N₂, GaN and InN from their metals' oxides and N₂, with O₂ given off, were compared with measured ones, at 298 K and with r²SCAN's harmonic modes. HSE06's were 8% too low (0.39 eV for each N; a root mean square), which misses our bar of 0.2 eV, DD-PBE0's 8%, r²SCAN's 6% and HISS's 3%. HSE06's changes between metals were off by 22% of the measured changes, within our bar of 50%. In crystalline ZnO, the (0/−1) level's depth under the conduction edge was compared with a measured optical threshold. HSE06's was 45% too shallow (0.95 eV), which misses our bar of 0.3 eV, r²SCAN's 72%, DD-PBE0's 30% and HISS's 27%, though a threshold can overstate a level's depth. There HSE06 puts most of the neutral form's hole on N, as is observed. The level's change between oxides is unchecked. HSE06's gap of amorphous InGaZnO₄ is 21% under measured ones, and DD-PBE0's and HISS's are 8 to 9% over."], "members": [{"member": "cell 1, site 120 (InGaZn)", "r²SCAN": 4.75, "HSE06": 4.89, "DD-PBE0": 4.9, "HISS": 5.02, "HSE06, relaxed": 4.85}, {"member": "cell 1, site 121 (In2Ga2)", "r²SCAN": 4.36, "HSE06": 4.47, "DD-PBE0": 4.49, "HISS": 4.65, "HSE06, relaxed": 4.45}, {"member": "cell 2, site 107 (InGaZn2)", "r²SCAN": 4.55, "HSE06": 4.73, "DD-PBE0": 4.75, "HISS": 4.86, "HSE06, relaxed": 4.7}, {"member": "cell 2, site 113 (In3)", "r²SCAN": 4.46, "HSE06": 4.48, "DD-PBE0": 4.48, "HISS": 4.55, "HSE06, relaxed": 4.48}, {"member": "cell 3, site 123 (InGaZn)", "note": "Its defect led to a lower form of the cell.", "r²SCAN": 4.54, "HSE06": 4.64, "DD-PBE0": 4.64, "HISS": 4.66, "HSE06, relaxed": 4.64}, {"member": "cell 3, site 76 (In2Zn)", "r²SCAN": 4.49, "HSE06": 4.57, "DD-PBE0": 4.57, "HISS": 4.64, "HSE06, relaxed": 4.56}, {"member": "cell 4, site 127 (In3Zn)", "r²SCAN": 4.85, "HSE06": 4.96, "DD-PBE0": 4.98, "HISS": 5.13, "HSE06, relaxed": 4.96}, {"member": "cell 4, site 80 (In3Zn)", "r²SCAN": 4.76, "HSE06": 4.82, "DD-PBE0": 4.83, "HISS": 4.89, "HSE06, relaxed": 4.81}, {"member": "cell 5, site 72 (In3)", "r²SCAN": 4.64, "HSE06": 4.68, "DD-PBE0": 4.68, "HISS": 4.75, "HSE06, relaxed": 4.67}, {"member": "cell 5, site 96 (In2Ga)", "r²SCAN": 4.57, "HSE06": 4.62, "DD-PBE0": 4.62, "HISS": 4.69, "HSE06, relaxed": 4.61}, {"member": "cell 6, site 152 (InGaZn2)", "r²SCAN": 4.89, "HSE06": 5.14, "DD-PBE0": 5.17, "HISS": 5.34, "HSE06, relaxed": 5.14}, {"member": "cell 6, site 86 (InGaZn)", "r²SCAN": 4.33, "HSE06": 4.4, "DD-PBE0": 4.4, "HISS": 4.46, "HSE06, relaxed": 4.39}], "agreement": {"margin": 0.05, "all methods": {"on_each_member's_sign": {"agree": 12, "disagree": 0}, "on_each_pair's_order": {"agree": 50, "disagree": 2, "too_close_to_tell": 14}}, "HSE06 against r²SCAN": {"on_each_member's_sign": {"agree": 12, "disagree": 0}, "on_each_pair's_order": {"agree": 54, "disagree": 0, "too_close_to_tell": 12}, "mean_difference": 0.101, "mean_absolute_difference_as_percent_of_the_mean_size": 2.2, "mean_absolute_difference_in_changes_between_members_as_percent_of_their_mean_size": 33.7}, "DD-PBE0 against r²SCAN": {"on_each_member's_sign": {"agree": 12, "disagree": 0}, "on_each_pair's_order": {"agree": 54, "disagree": 1, "too_close_to_tell": 11}, "mean_difference": 0.11, "mean_absolute_difference_as_percent_of_the_mean_size": 2.4, "mean_absolute_difference_in_changes_between_members_as_percent_of_their_mean_size": 38.5}, "HISS against r²SCAN": {"on_each_member's_sign": {"agree": 12, "disagree": 0}, "on_each_pair's_order": {"agree": 51, "disagree": 2, "too_close_to_tell": 13}, "mean_difference": 0.204, "mean_absolute_difference_as_percent_of_the_mean_size": 4.4, "mean_absolute_difference_in_changes_between_members_as_percent_of_their_mean_size": 57.3}, "HSE06, relaxed against r²SCAN": {"on_each_member's_sign": {"agree": 12, "disagree": 0}, "on_each_pair's_order": {"agree": 54, "disagree": 0, "too_close_to_tell": 12}, "mean_difference": 0.0892, "mean_absolute_difference_as_percent_of_the_mean_size": 1.9, "mean_absolute_difference_in_changes_between_members_as_percent_of_their_mean_size": 31.4}}}, {"quantity": "the formation energy at charge −1, in eV", "methods_and_checks": ["Plane-wave PAW DFT in our DFT code, in periodic amorphous cells of about 72 metal atoms that a learned potential quenched and r²SCAN relaxed. r²SCAN found the structures, and the hybrids are single points there. DD-PBE0 has 1/ε∞ of exact exchange, and HISS is a double range-separated hybrid. Each site is an O that was chosen at random, apart from its cell's others. \"HSE06, relaxed\" is no single point, but has each structure converged again in HSE06. At each charge DFT relaxed starting structures about the site. Where a first round of those gave a form of the wanted sort, with an even number of electrons, a learned potential proposed more. The lowest form of that sort was taken, which needn't be the lowest in the cell. Where hops were searched, it then settled, step by step, into any lower minimum that it reaches with its charge kept, either over less than 0.2 eV or, if that minimum is no hop away, by a way no higher than its lowest hop. The film wasn't annealed about it. At −1 it's the ion N³⁻ at the chosen O's site, or within 2.5 Å of it. At 0 that N has one hole, and at +1 it's bonded to a neighbouring O, wherever the two then lie. A lone N with two holes, or one that is bonded to several O, wasn't searched. A single hole counts as trapped if two atoms have at least 0.45 of its spin in r²SCAN, by Hirshfeld's moments. r²SCAN tends to spread a hole, and to distort the film too little about it. It may find none where a hybrid would, and the hybrids' single points may bind one too weakly. That, or a missed form, would make the correlation energy U too low. A formation energy has the Fermi level at the same method's conduction edge, counts N from ½N₂ and O from ½O₂ at rest, and has Kumagai and Oba's correction for a charge's images. A level (q/q′) is the Fermi level at which those charges' lowest forms tie. Unless they say otherwise, levels are counted from the same method's conduction edge in the perfect cell, with its atoms at rest, so a positive one is in the band. The valence edge is that cell's highest filled level, and a level under it means that the holes would rather be in the band. Two charges' forms may lie at different places, and what is calculated from both then includes the energy of that move. A site that has no such form, as one that traps nothing, has no value. At 30 sites of ten such defects in three compositions, r²SCAN's search was repeated with up to twice the starts and other random shakes. Of their 55 forms, 51 kept their energy within 0.05 eV. The other four differed by 0.3 to 0.5 eV (20 to 35% of r²SCAN's mean gap), two each way, so a search can miss a lower form. In cells four times as large, relaxed again in r²SCAN at the lower cutoff and with no new search, 55 formation energies moved by 0.13 eV, and 39 levels by 0.12 (root mean squares; both about 9% of that gap). Those of charged added O, of two holes and of two trapped electrons moved by up to 0.5. At the same structures, 16 r²SCAN levels differed in VASP by 0.04 eV, and 47 formation energies by 0.08 (root mean squares; 3 and 6% of that gap). From each method's conduction edge, 27 two-electron levels of added O, and of N, F or Cl in an O's place, lay on average 0.60 eV higher in r²SCAN than in the RPA with G₀W₀'s edge, and 0.42 higher in HSE06 (20 and 14% of G₀W₀'s gap). DD-PBE0's and HISS's differed from the RPA's by 2 and 4% of it (root mean squares). No energy or level of this defect in an amorphous film was compared with a measurement, so those and their trends with composition are unchecked. In crystals, the enthalpies of making Zn₃N₂, GaN and InN from their metals' oxides and N₂, with O₂ given off, were compared with measured ones, at 298 K and with r²SCAN's harmonic modes. HSE06's were 8% too low (0.39 eV for each N; a root mean square), which misses our bar of 0.2 eV, DD-PBE0's 8%, r²SCAN's 6% and HISS's 3%. HSE06's changes between metals were off by 22% of the measured changes, within our bar of 50%. In crystalline ZnO, the (0/−1) level's depth under the conduction edge was compared with a measured optical threshold. HSE06's was 45% too shallow (0.95 eV), which misses our bar of 0.3 eV, r²SCAN's 72%, DD-PBE0's 30% and HISS's 27%, though a threshold can overstate a level's depth. There HSE06 puts most of the neutral form's hole on N, as is observed. The level's change between oxides is unchecked. HSE06's gap of amorphous InGaZnO₄ is 21% under measured ones, and DD-PBE0's and HISS's are 8 to 9% over."], "members": [{"member": "cell 1, site 120 (InGaZn)", "note": "Its own metals are In2GaZn.", "r²SCAN": 3.94, "HSE06": 3.82, "DD-PBE0": 3.49, "HISS": 3.75, "HSE06, relaxed": 3.8}, {"member": "cell 1, site 121 (In2Ga2)", "r²SCAN": 3.75, "HSE06": 3.56, "DD-PBE0": 3.21, "HISS": 3.35, "HSE06, relaxed": 3.52}, {"member": "cell 2, site 107 (InGaZn2)", "r²SCAN": 3.51, "HSE06": 3.3, "DD-PBE0": 2.95, "HISS": 3.11, "HSE06, relaxed": 3.25}, {"member": "cell 2, site 113 (In3)", "note": "Its own metals are In3Zn.", "r²SCAN": 4.52, "HSE06": 4.34, "DD-PBE0": 4.01, "HISS": 4.3, "HSE06, relaxed": 4.3}, {"member": "cell 3, site 123 (InGaZn)", "note": "Its own metals are InGa2Zn. Its defect led to a lower form of the cell.", "r²SCAN": 4.16, "HSE06": 4.01, "DD-PBE0": 3.68, "HISS": 3.96, "HSE06, relaxed": 3.96}, {"member": "cell 3, site 76 (In2Zn)", "note": "Its own metals are In3Zn. ", "r²SCAN": 4.14, "HSE06": 3.91, "DD-PBE0": 3.56, "HISS": 3.71, "HSE06, relaxed": 3.88}, {"member": "cell 4, site 127 (In3Zn)", "r²SCAN": 4.53, "HSE06": 4.3, "DD-PBE0": 3.96, "HISS": 4.17, "HSE06, relaxed": 4.26}, {"member": "cell 4, site 80 (In3Zn)", "r²SCAN": 4.14, "HSE06": 3.85, "DD-PBE0": 3.5, "HISS": 3.6, "HSE06, relaxed": 3.81}, {"member": "cell 5, site 72 (In3)", "note": "Its own metals are In3Zn.", "r²SCAN": 4.59, "HSE06": 4.36, "DD-PBE0": 4.03, "HISS": 4.24, "HSE06, relaxed": 4.32}, {"member": "cell 5, site 96 (In2Ga)", "note": "Its own metals are In2GaZn.", "r²SCAN": 4.37, "HSE06": 4.24, "DD-PBE0": 3.91, "HISS": 4.19, "HSE06, relaxed": 4.2}, {"member": "cell 6, site 152 (InGaZn2)", "r²SCAN": 4.39, "HSE06": 4.14, "DD-PBE0": 3.79, "HISS": 3.91, "HSE06, relaxed": 4.1}, {"member": "cell 6, site 86 (InGaZn)", "note": "Its own metals are InGaZn2.", "r²SCAN": 4.17, "HSE06": 4.04, "DD-PBE0": 3.72, "HISS": 4.09, "HSE06, relaxed": 3.99}], "agreement": {"margin": 0.05, "all methods": {"on_each_member's_sign": {"agree": 12, "disagree": 0}, "on_each_pair's_order": {"agree": 51, "disagree": 3, "too_close_to_tell": 12}}, "HSE06 against r²SCAN": {"on_each_member's_sign": {"agree": 12, "disagree": 0}, "on_each_pair's_order": {"agree": 56, "disagree": 0, "too_close_to_tell": 10}, "mean_difference": -0.195, "mean_absolute_difference_as_percent_of_the_mean_size": 4.7, "mean_absolute_difference_in_changes_between_members_as_percent_of_their_mean_size": 16.9}, "DD-PBE0 against r²SCAN": {"on_each_member's_sign": {"agree": 12, "disagree": 0}, "on_each_pair's_order": {"agree": 55, "disagree": 0, "too_close_to_tell": 11}, "mean_difference": -0.533, "mean_absolute_difference_as_percent_of_the_mean_size": 12.7, "mean_absolute_difference_in_changes_between_members_as_percent_of_their_mean_size": 19.7}, "HISS against r²SCAN": {"on_each_member's_sign": {"agree": 12, "disagree": 0}, "on_each_pair's_order": {"agree": 51, "disagree": 3, "too_close_to_tell": 12}, "mean_difference": -0.319, "mean_absolute_difference_as_percent_of_the_mean_size": 7.6, "mean_absolute_difference_in_changes_between_members_as_percent_of_their_mean_size": 44.1}, "HSE06, relaxed against r²SCAN": {"on_each_member's_sign": {"agree": 12, "disagree": 0}, "on_each_pair's_order": {"agree": 56, "disagree": 0, "too_close_to_tell": 10}, "mean_difference": -0.235, "mean_absolute_difference_as_percent_of_the_mean_size": 5.6, "mean_absolute_difference_in_changes_between_members_as_percent_of_their_mean_size": 17.3}}}, {"quantity": "the energy of filling the same site's vacancy from ½N₂, from charge 0 to −1, with electrons at the conduction edge, in eV", "methods_and_checks": ["Plane-wave PAW DFT in our DFT code, in periodic amorphous cells of about 72 metal atoms that a learned potential quenched and r²SCAN relaxed. r²SCAN found the structures, and the hybrids are single points there. DD-PBE0 has 1/ε∞ of exact exchange, and HISS is a double range-separated hybrid. Each site is an O that was chosen at random, apart from its cell's others. \"HSE06, relaxed\" is no single point, but has each structure converged again in HSE06. At each charge DFT relaxed starting structures about the site. Where a first round of those gave a form of the wanted sort, with an even number of electrons, a learned potential proposed more. The lowest form of that sort was taken, which needn't be the lowest in the cell. Where hops were searched, it then settled, step by step, into any lower minimum that it reaches with its charge kept, either over less than 0.2 eV or, if that minimum is no hop away, by a way no higher than its lowest hop. The film wasn't annealed about it. At −1 it's the ion N³⁻ at the chosen O's site, or within 2.5 Å of it. At 0 that N has one hole, and at +1 it's bonded to a neighbouring O, wherever the two then lie. A lone N with two holes, or one that is bonded to several O, wasn't searched. A single hole counts as trapped if two atoms have at least 0.45 of its spin in r²SCAN, by Hirshfeld's moments. r²SCAN tends to spread a hole, and to distort the film too little about it. It may find none where a hybrid would, and the hybrids' single points may bind one too weakly. That, or a missed form, would make the correlation energy U too low. A formation energy has the Fermi level at the same method's conduction edge, counts N from ½N₂ and O from ½O₂ at rest, and has Kumagai and Oba's correction for a charge's images. A level (q/q′) is the Fermi level at which those charges' lowest forms tie. Unless they say otherwise, levels are counted from the same method's conduction edge in the perfect cell, with its atoms at rest, so a positive one is in the band. The valence edge is that cell's highest filled level, and a level under it means that the holes would rather be in the band. Two charges' forms may lie at different places, and what is calculated from both then includes the energy of that move. A site that has no such form, as one that traps nothing, has no value. At 30 sites of ten such defects in three compositions, r²SCAN's search was repeated with up to twice the starts and other random shakes. Of their 55 forms, 51 kept their energy within 0.05 eV. The other four differed by 0.3 to 0.5 eV (20 to 35% of r²SCAN's mean gap), two each way, so a search can miss a lower form. In cells four times as large, relaxed again in r²SCAN at the lower cutoff and with no new search, 55 formation energies moved by 0.13 eV, and 39 levels by 0.12 (root mean squares; both about 9% of that gap). Those of charged added O, of two holes and of two trapped electrons moved by up to 0.5. At the same structures, 16 r²SCAN levels differed in VASP by 0.04 eV, and 47 formation energies by 0.08 (root mean squares; 3 and 6% of that gap). From each method's conduction edge, 27 two-electron levels of added O, and of N, F or Cl in an O's place, lay on average 0.60 eV higher in r²SCAN than in the RPA with G₀W₀'s edge, and 0.42 higher in HSE06 (20 and 14% of G₀W₀'s gap). DD-PBE0's and HISS's differed from the RPA's by 2 and 4% of it (root mean squares). No energy or level of this defect in an amorphous film was compared with a measurement, so those and their trends with composition are unchecked. In crystals, the enthalpies of making Zn₃N₂, GaN and InN from their metals' oxides and N₂, with O₂ given off, were compared with measured ones, at 298 K and with r²SCAN's harmonic modes. HSE06's were 8% too low (0.39 eV for each N; a root mean square), which misses our bar of 0.2 eV, DD-PBE0's 8%, r²SCAN's 6% and HISS's 3%. HSE06's changes between metals were off by 22% of the measured changes, within our bar of 50%. In crystalline ZnO, the (0/−1) level's depth under the conduction edge was compared with a measured optical threshold. HSE06's was 45% too shallow (0.95 eV), which misses our bar of 0.3 eV, r²SCAN's 72%, DD-PBE0's 30% and HISS's 27%, though a threshold can overstate a level's depth. There HSE06 puts most of the neutral form's hole on N, as is observed. The level's change between oxides is unchecked. HSE06's gap of amorphous InGaZnO₄ is 21% under measured ones, and DD-PBE0's and HISS's are 8 to 9% over."], "members": [{"member": "cell 1, site 120 (InGaZn)", "r²SCAN": 0.37, "HSE06": 0.37, "DD-PBE0": -0.02, "HISS": -0.26, "HSE06, relaxed": 0.36}, {"member": "cell 1, site 121 (In2Ga2)", "note": "The bare vacancy is shallow in r²SCAN.", "r²SCAN": -0.35, "HSE06": -0.42, "DD-PBE0": -0.84, "HISS": -1.24, "HSE06, relaxed": -0.45}, {"member": "cell 2, site 107 (InGaZn2)", "r²SCAN": -0.6, "HSE06": -0.67, "DD-PBE0": -1.06, "HISS": -1.27, "HSE06, relaxed": -0.7}, {"member": "cell 2, site 113 (In3)", "r²SCAN": 1.22, "HSE06": 1.26, "DD-PBE0": 0.88, "HISS": 0.81, "HSE06, relaxed": 1.23}, {"member": "cell 4, site 127 (In3Zn)", "note": "The bare vacancy is shallow in r²SCAN.", "r²SCAN": 0.75, "HSE06": 0.69, "DD-PBE0": 0.27, "HISS": 0.03, "HSE06, relaxed": 0.68}, {"member": "cell 4, site 80 (In3Zn)", "r²SCAN": 0.45, "HSE06": 0.47, "DD-PBE0": 0.06, "HISS": -0.21, "HSE06, relaxed": 0.44}, {"member": "cell 5, site 72 (In3)", "r²SCAN": 1.5, "HSE06": 1.57, "DD-PBE0": 1.19, "HISS": 1.1, "HSE06, relaxed": 1.53}, {"member": "cell 5, site 96 (In2Ga)", "r²SCAN": 0.56, "HSE06": 0.7, "DD-PBE0": 0.32, "HISS": 0.23, "HSE06, relaxed": 0.68}, {"member": "cell 6, site 152 (InGaZn2)", "r²SCAN": 0.6, "HSE06": 0.5, "DD-PBE0": 0.1, "HISS": -0.21, "HSE06, relaxed": 0.48}, {"member": "cell 6, site 86 (InGaZn)", "r²SCAN": 0.2, "HSE06": 0.16, "DD-PBE0": -0.21, "HISS": -0.27, "HSE06, relaxed": 0.13}], "agreement": {"margin": 0.05, "all methods": {"on_each_member's_sign": {"agree": 5, "disagree": 4, "too_close_to_tell": 1}, "on_each_pair's_order": {"agree": 38, "disagree": 1, "too_close_to_tell": 6}}, "HSE06 against r²SCAN": {"on_each_member's_sign": {"agree": 10, "disagree": 0}, "on_each_pair's_order": {"agree": 42, "disagree": 0, "too_close_to_tell": 3}, "mean_difference": -0.007, "mean_absolute_difference_as_percent_of_the_mean_size": 9.2, "mean_absolute_difference_in_changes_between_members_as_percent_of_their_mean_size": 11.9}, "DD-PBE0 against r²SCAN": {"on_each_member's_sign": {"agree": 8, "disagree": 1, "too_close_to_tell": 1}, "on_each_pair's_order": {"agree": 42, "disagree": 0, "too_close_to_tell": 3}, "mean_difference": -0.401, "mean_absolute_difference_as_percent_of_the_mean_size": 60.8, "mean_absolute_difference_in_changes_between_members_as_percent_of_their_mean_size": 13.5}, "HISS against r²SCAN": {"on_each_member's_sign": {"agree": 5, "disagree": 4, "too_close_to_tell": 1}, "on_each_pair's_order": {"agree": 38, "disagree": 1, "too_close_to_tell": 6}, "mean_difference": -0.599, "mean_absolute_difference_as_percent_of_the_mean_size": 90.8, "mean_absolute_difference_in_changes_between_members_as_percent_of_their_mean_size": 30.2}, "HSE06, relaxed against r²SCAN": {"on_each_member's_sign": {"agree": 10, "disagree": 0}, "on_each_pair's_order": {"agree": 42, "disagree": 0, "too_close_to_tell": 3}, "mean_difference": -0.032, "mean_absolute_difference_as_percent_of_the_mean_size": 9.7, "mean_absolute_difference_in_changes_between_members_as_percent_of_their_mean_size": 11.5}}}, {"quantity": "the energy of filling the same site's vacancy from ½N₂, from charge +2 to −1, with electrons at the conduction edge, in eV", "methods_and_checks": ["Plane-wave PAW DFT in our DFT code, in periodic amorphous cells of about 72 metal atoms that a learned potential quenched and r²SCAN relaxed. r²SCAN found the structures, and the hybrids are single points there. DD-PBE0 has 1/ε∞ of exact exchange, and HISS is a double range-separated hybrid. Each site is an O that was chosen at random, apart from its cell's others. \"HSE06, relaxed\" is no single point, but has each structure converged again in HSE06. At each charge DFT relaxed starting structures about the site. Where a first round of those gave a form of the wanted sort, with an even number of electrons, a learned potential proposed more. The lowest form of that sort was taken, which needn't be the lowest in the cell. Where hops were searched, it then settled, step by step, into any lower minimum that it reaches with its charge kept, either over less than 0.2 eV or, if that minimum is no hop away, by a way no higher than its lowest hop. The film wasn't annealed about it. At −1 it's the ion N³⁻ at the chosen O's site, or within 2.5 Å of it. At 0 that N has one hole, and at +1 it's bonded to a neighbouring O, wherever the two then lie. A lone N with two holes, or one that is bonded to several O, wasn't searched. A single hole counts as trapped if two atoms have at least 0.45 of its spin in r²SCAN, by Hirshfeld's moments. r²SCAN tends to spread a hole, and to distort the film too little about it. It may find none where a hybrid would, and the hybrids' single points may bind one too weakly. That, or a missed form, would make the correlation energy U too low. A formation energy has the Fermi level at the same method's conduction edge, counts N from ½N₂ and O from ½O₂ at rest, and has Kumagai and Oba's correction for a charge's images. A level (q/q′) is the Fermi level at which those charges' lowest forms tie. Unless they say otherwise, levels are counted from the same method's conduction edge in the perfect cell, with its atoms at rest, so a positive one is in the band. The valence edge is that cell's highest filled level, and a level under it means that the holes would rather be in the band. Two charges' forms may lie at different places, and what is calculated from both then includes the energy of that move. A site that has no such form, as one that traps nothing, has no value. At 30 sites of ten such defects in three compositions, r²SCAN's search was repeated with up to twice the starts and other random shakes. Of their 55 forms, 51 kept their energy within 0.05 eV. The other four differed by 0.3 to 0.5 eV (20 to 35% of r²SCAN's mean gap), two each way, so a search can miss a lower form. In cells four times as large, relaxed again in r²SCAN at the lower cutoff and with no new search, 55 formation energies moved by 0.13 eV, and 39 levels by 0.12 (root mean squares; both about 9% of that gap). Those of charged added O, of two holes and of two trapped electrons moved by up to 0.5. At the same structures, 16 r²SCAN levels differed in VASP by 0.04 eV, and 47 formation energies by 0.08 (root mean squares; 3 and 6% of that gap). From each method's conduction edge, 27 two-electron levels of added O, and of N, F or Cl in an O's place, lay on average 0.60 eV higher in r²SCAN than in the RPA with G₀W₀'s edge, and 0.42 higher in HSE06 (20 and 14% of G₀W₀'s gap). DD-PBE0's and HISS's differed from the RPA's by 2 and 4% of it (root mean squares). No energy or level of this defect in an amorphous film was compared with a measurement, so those and their trends with composition are unchecked. In crystals, the enthalpies of making Zn₃N₂, GaN and InN from their metals' oxides and N₂, with O₂ given off, were compared with measured ones, at 298 K and with r²SCAN's harmonic modes. HSE06's were 8% too low (0.39 eV for each N; a root mean square), which misses our bar of 0.2 eV, DD-PBE0's 8%, r²SCAN's 6% and HISS's 3%. HSE06's changes between metals were off by 22% of the measured changes, within our bar of 50%. In crystalline ZnO, the (0/−1) level's depth under the conduction edge was compared with a measured optical threshold. HSE06's was 45% too shallow (0.95 eV), which misses our bar of 0.3 eV, r²SCAN's 72%, DD-PBE0's 30% and HISS's 27%, though a threshold can overstate a level's depth. There HSE06 puts most of the neutral form's hole on N, as is observed. The level's change between oxides is unchecked. HSE06's gap of amorphous InGaZnO₄ is 21% under measured ones, and DD-PBE0's and HISS's are 8 to 9% over."], "members": [{"member": "cell 1, site 120 (InGaZn)", "r²SCAN": 0.86, "HSE06": 0.25, "DD-PBE0": -0.87, "HISS": -1.18}, {"member": "cell 1, site 121 (In2Ga2)", "r²SCAN": 0.8, "HSE06": 0.5, "DD-PBE0": -0.59, "HISS": -0.65, "HSE06, relaxed": 0.41}, {"member": "cell 2, site 107 (InGaZn2)", "r²SCAN": -0.47, "HSE06": -1.11, "DD-PBE0": -2.23, "HISS": -2.58, "HSE06, relaxed": -1.21}, {"member": "cell 2, site 113 (In3)", "r²SCAN": 1.28, "HSE06": 0.82, "DD-PBE0": -0.3, "HISS": -0.51, "HSE06, relaxed": 0.72}, {"member": "cell 4, site 127 (In3Zn)", "r²SCAN": 1.25, "HSE06": 0.85, "DD-PBE0": -0.27, "HISS": -0.33, "HSE06, relaxed": 0.76}, {"member": "cell 4, site 80 (In3Zn)", "r²SCAN": 0.9, "HSE06": 0.43, "DD-PBE0": -0.7, "HISS": -0.93, "HSE06, relaxed": 0.35}, {"member": "cell 5, site 72 (In3)", "r²SCAN": 2.07, "HSE06": 1.74, "DD-PBE0": 0.65, "HISS": 0.71, "HSE06, relaxed": 1.64}, {"member": "cell 5, site 96 (In2Ga)", "r²SCAN": 1.17, "HSE06": 0.8, "DD-PBE0": -0.31, "HISS": -0.43, "HSE06, relaxed": 0.72}, {"member": "cell 6, site 152 (InGaZn2)", "r²SCAN": 1.48, "HSE06": 0.98, "DD-PBE0": -0.13, "HISS": -0.33, "HSE06, relaxed": 0.82}, {"member": "cell 6, site 86 (InGaZn)", "r²SCAN": 0.55, "HSE06": 0.19, "DD-PBE0": -0.91, "HISS": -0.88}], "agreement": {"margin": 0.05, "all methods": {"on_each_member's_sign": {"agree": 2, "disagree": 8}, "on_each_pair's_order": {"agree": 36, "disagree": 4, "too_close_to_tell": 5}}, "HSE06 against r²SCAN": {"on_each_member's_sign": {"agree": 10, "disagree": 0}, "on_each_pair's_order": {"agree": 39, "disagree": 2, "too_close_to_tell": 4}, "mean_difference": -0.444, "mean_absolute_difference_as_percent_of_the_mean_size": 41.0, "mean_absolute_difference_in_changes_between_members_as_percent_of_their_mean_size": 18.3}, "DD-PBE0 against r²SCAN": {"on_each_member's_sign": {"agree": 2, "disagree": 8}, "on_each_pair's_order": {"agree": 38, "disagree": 2, "too_close_to_tell": 5}, "mean_difference": -1.56, "mean_absolute_difference_as_percent_of_the_mean_size": 143.6, "mean_absolute_difference_in_changes_between_members_as_percent_of_their_mean_size": 20.1}, "HISS against r²SCAN": {"on_each_member's_sign": {"agree": 2, "disagree": 8}, "on_each_pair's_order": {"agree": 37, "disagree": 4, "too_close_to_tell": 4}, "mean_difference": -1.7, "mean_absolute_difference_as_percent_of_the_mean_size": 157.0, "mean_absolute_difference_in_changes_between_members_as_percent_of_their_mean_size": 41.6}, "HSE06, relaxed against r²SCAN": {"on_each_member's_sign": {"agree": 8, "disagree": 0}, "on_each_pair's_order": {"agree": 24, "disagree": 1, "too_close_to_tell": 3}, "mean_difference": -0.534, "mean_absolute_difference_as_percent_of_the_mean_size": 45.3, "mean_absolute_difference_in_changes_between_members_as_percent_of_their_mean_size": 17.8}}}]}